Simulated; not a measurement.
{"series": "XPS shifts: added H atoms in amorphous InGaZnO₄ of low density (5.53 g/cm³)", "what_changes": "the site", "about": "These values are gathered from the members' own records, and the series may have further members that aren't given here. A pair of members is compared in the methods that have both. The methods disagree on it if two put it in opposite orders, each by more than any stated margin, and it's otherwise too close to tell if one is within that margin. Signs are counted likewise. A percentage is null where the mean size is within the margin. Agreement between methods doesn't show that they're right.", "quantities": [{"quantity": "the change from the perfect film in the mean initial-state shift of the O within 4 Å of the defect at charge −1, in eV", "methods_and_checks": ["Plane-wave PAW DFT in VASP 6.6.1, with the potentials In_d, Ga_d_GW, Zn, O and H, at 450 eV, in a periodic amorphous cell of about 72 metal atoms, made self-consistent at the one k-point (¼, ¼, ¼). Each run begins with a rough one in PBEsol, which in a charged cell gives a BRMIX warning, as it starts from neutral atoms. Every run is a single point at a structure that r²SCAN relaxed in our DFT code, in a cell that a learned potential had quenched. A defect's structure is a minimum from a search about one site. It needn't be the lowest there, nor its charge the stable one. The cell has one defect for about 100 O, and a uniform background cancels any charge. Its O are matched to the perfect film's by the least movement, which also names any vacant site, and a distance from the defect is from the nearest of that site and its H. r²SCAN and LAK are meta-GGAs, and HSE06 is a screened hybrid. A shift is a core electron's binding energy, as XPS sees it, less its element's mean in the perfect cell. An initial-state shift has no hole, and is that of the depth of r²SCAN's 1s level, for the metals too. A shift with the hole comes from the cost in total energy of taking an electron from one atom's O 1s, In 3d, Ga 2p or Zn 2p shell and out of the cell, while the valence electrons relax, without spin, and the atoms and the other core electrons are held. That cost less the 1s level's depth is set against its mean over eight O, or two atoms of that metal, drawn at random from the perfect cell, and the difference is added to the initial-state shift. A defect's cell is aligned with the perfect one on the levels of the half of the atoms that lie furthest from the defect. The atoms described are any hydroxyl's O, the nearest metal to any H on metal and, where electrons are trapped, the nearby metal or pair of metals whose spheres gain most s electrons in r²SCAN. Beside an H, those must also match the metals that hold the electrons in our DFT code. If that leaves no O or no metal, the most changed one is added, which is that within 4 Å whose 1s level the defect moves most, up or down. In, Ga and Zn count as bonded to O within 2.65, 2.35 and 2.5 Å, and to H within 2.45, 2.2 and 2.25, and H to O within 1.3. An initial-state shift can have the wrong sign beside a defect: in our first 450 or so defects, r²SCAN's hole added 0.4 to 1.0 eV at a hydroxyl, and took 0.3 to 1.0 eV from a metal with trapped electrons, 0.2 ± 0.1 from a hydride's metal and 0.1 ± 0.2 from an O beside a vacancy. Beside a charged defect that was alone, with no free carriers, the shifts would be roughly 0.2 eV higher for each positive charge and lower for each negative one, which can be 100% of them, and that isn't added. The few drawn atoms leave the zero of the shifts with a hole unsure by about 0.04 eV, or 8% of a shift of 0.5 eV. In five defects' cells, a cutoff of 600 eV or four k-points moved r²SCAN's shifts by at most 0.01 eV, or 2% of their mean size. Between gases, such shifts were within about 5% of those of PySCF with all electrons, though each metal had only two or three gases. No larger cell was tried, and no second code has repeated a film. Against hydroxyls' measured O 1s shifts in eight crystalline hydroxides and oxyhydroxides, r²SCAN's were 14% (0.16 eV) off on average, mostly too small, which passes our bar of 25%. LAK's and HSE06's were 12% off. In amorphous InGaZnO₄, ZnGa₂O₄ and ZnAl₂O₄, seven separations of O 1s from a metal's line, less the same in that metal's own oxide, were 92% (0.23 eV) off in r²SCAN, which misses that bar, though the sources themselves scatter by 0.1 to 0.3 eV. The shifts of metal–metal bonds in GaSe and InSe had the right sign and were 33% too small, but are too few for a test. No shift at a vacancy or a hydride was checked."], "members": [{"member": "cell 1, site 110", "note": "Its form is of a sort that usually isn't the lowest at this charge.", "r²SCAN": -0.2}, {"member": "cell 1, site 111", "note": "Its form leaves a lasting rearrangement of the film. Its form is of a sort that usually isn't the lowest at this charge.", "r²SCAN": -0.24}, {"member": "cell 1, site 145", "note": "Its form leaves a lasting rearrangement of the film. Its form is of a sort that usually isn't the lowest at this charge.", "r²SCAN": -0.04}, {"member": "cell 1, site 158", "note": "Its form is of a sort that usually isn't the lowest at this charge.", "r²SCAN": 0.02}, {"member": "cell 2, site 116", "note": "Its form is of a sort that usually isn't the lowest at this charge.", "r²SCAN": -0.21}, {"member": "cell 2, site 153", "note": "Its form is of a sort that usually isn't the lowest at this charge.", "r²SCAN": -0.17}, {"member": "cell 2, site 166", "note": "Its form is of a sort that usually isn't the lowest at this charge.", "r²SCAN": -0.2}, {"member": "cell 2, site 81", "note": "Its form is of a sort that usually isn't the lowest at this charge.", "r²SCAN": -0.24}, {"member": "cell 3, site 116", "note": "Its form is of a sort that usually isn't the lowest at this charge."}, {"member": "cell 3, site 129", "note": "Its form is of a sort that usually isn't the lowest at this charge.", "r²SCAN": -0.2}, {"member": "cell 3, site 93", "note": "Its form is of a sort that usually isn't the lowest at this charge.", "r²SCAN": -0.23}, {"member": "cell 4, site 114", "note": "Its form is of a sort that usually isn't the lowest at this charge.", "r²SCAN": -0.23}, {"member": "cell 4, site 130", "note": "Its form is of a sort that usually isn't the lowest at this charge.", "r²SCAN": -0.27}, {"member": "cell 4, site 141", "note": "Its form leaves a lasting rearrangement of the film. Its form is of a sort that usually isn't the lowest at this charge."}, {"member": "cell 4, site 86", "note": "Its form is of a sort that usually isn't the lowest at this charge."}, {"member": "cell 5, site 101", "note": "Its form leaves a lasting rearrangement of the film. Its form lies over another that a wider search found at its site. Its form is of a sort that usually isn't the lowest at this charge.", "r²SCAN": -0.18}, {"member": "cell 5, site 101, from a later search", "note": "Its form leaves a lasting rearrangement of the film. Its form is of a sort that usually isn't the lowest at this charge.", "r²SCAN": -0.27}, {"member": "cell 5, site 152", "note": "Its form leaves a lasting rearrangement of the film. Its form is of a sort that usually isn't the lowest at this charge.", "r²SCAN": -0.05}, {"member": "cell 5, site 166", "note": "Its form is of a sort that usually isn't the lowest at this charge.", "r²SCAN": -0.25}, {"member": "cell 5, site 99", "note": "Its form is of a sort that usually isn't the lowest at this charge.", "r²SCAN": -0.06}, {"member": "cell 6, site 106", "note": "Its form is of a sort that usually isn't the lowest at this charge.", "r²SCAN": -0.17}, {"member": "cell 6, site 156", "note": "Its form is of a sort that usually isn't the lowest at this charge.", "r²SCAN": -0.16}, {"member": "cell 6, site 164", "note": "Its form is of a sort that usually isn't the lowest at this charge.", "r²SCAN": -0.2}, {"member": "cell 6, site 78", "note": "Its form leaves a lasting rearrangement of the film. Its form is of a sort that usually isn't the lowest at this charge.", "r²SCAN": -0.05}, {"member": "cell 7, site 120", "note": "Its form is of a sort that usually isn't the lowest at this charge.", "r²SCAN": -0.11}, {"member": "cell 7, site 136", "note": "Its form is of a sort that usually isn't the lowest at this charge.", "r²SCAN": -0.17}, {"member": "cell 7, site 147", "note": "Its form is of a sort that usually isn't the lowest at this charge.", "r²SCAN": -0.2}, {"member": "cell 7, site 152", "note": "Its form is of a sort that usually isn't the lowest at this charge.", "r²SCAN": 0.04}, {"member": "cell 8, site 127", "note": "Its form is of a sort that usually isn't the lowest at this charge.", "r²SCAN": -0.23}, {"member": "cell 8, site 142", "note": "Its form leaves a lasting rearrangement of the film. Its form is of a sort that usually isn't the lowest at this charge.", "r²SCAN": -0.2}, {"member": "cell 8, site 85", "note": "Its form is of a sort that usually isn't the lowest at this charge.", "r²SCAN": -0.13}, {"member": "cell 8, site 88", "note": "Its form is of a sort that usually isn't the lowest at this charge.", "r²SCAN": -0.17}]}, {"quantity": "the change from the perfect film in the number of the cell's O with an initial-state shift of over +0.8 eV at charge −1", "methods_and_checks": ["Plane-wave PAW DFT in VASP 6.6.1, with the potentials In_d, Ga_d_GW, Zn, O and H, at 450 eV, in a periodic amorphous cell of about 72 metal atoms, made self-consistent at the one k-point (¼, ¼, ¼). Each run begins with a rough one in PBEsol, which in a charged cell gives a BRMIX warning, as it starts from neutral atoms. Every run is a single point at a structure that r²SCAN relaxed in our DFT code, in a cell that a learned potential had quenched. A defect's structure is a minimum from a search about one site. It needn't be the lowest there, nor its charge the stable one. The cell has one defect for about 100 O, and a uniform background cancels any charge. Its O are matched to the perfect film's by the least movement, which also names any vacant site, and a distance from the defect is from the nearest of that site and its H. r²SCAN and LAK are meta-GGAs, and HSE06 is a screened hybrid. A shift is a core electron's binding energy, as XPS sees it, less its element's mean in the perfect cell. An initial-state shift has no hole, and is that of the depth of r²SCAN's 1s level, for the metals too. A shift with the hole comes from the cost in total energy of taking an electron from one atom's O 1s, In 3d, Ga 2p or Zn 2p shell and out of the cell, while the valence electrons relax, without spin, and the atoms and the other core electrons are held. That cost less the 1s level's depth is set against its mean over eight O, or two atoms of that metal, drawn at random from the perfect cell, and the difference is added to the initial-state shift. A defect's cell is aligned with the perfect one on the levels of the half of the atoms that lie furthest from the defect. The atoms described are any hydroxyl's O, the nearest metal to any H on metal and, where electrons are trapped, the nearby metal or pair of metals whose spheres gain most s electrons in r²SCAN. Beside an H, those must also match the metals that hold the electrons in our DFT code. If that leaves no O or no metal, the most changed one is added, which is that within 4 Å whose 1s level the defect moves most, up or down. In, Ga and Zn count as bonded to O within 2.65, 2.35 and 2.5 Å, and to H within 2.45, 2.2 and 2.25, and H to O within 1.3. An initial-state shift can have the wrong sign beside a defect: in our first 450 or so defects, r²SCAN's hole added 0.4 to 1.0 eV at a hydroxyl, and took 0.3 to 1.0 eV from a metal with trapped electrons, 0.2 ± 0.1 from a hydride's metal and 0.1 ± 0.2 from an O beside a vacancy. Beside a charged defect that was alone, with no free carriers, the shifts would be roughly 0.2 eV higher for each positive charge and lower for each negative one, which can be 100% of them, and that isn't added. The few drawn atoms leave the zero of the shifts with a hole unsure by about 0.04 eV, or 8% of a shift of 0.5 eV. In five defects' cells, a cutoff of 600 eV or four k-points moved r²SCAN's shifts by at most 0.01 eV, or 2% of their mean size. Between gases, such shifts were within about 5% of those of PySCF with all electrons, though each metal had only two or three gases. No larger cell was tried, and no second code has repeated a film. Against hydroxyls' measured O 1s shifts in eight crystalline hydroxides and oxyhydroxides, r²SCAN's were 14% (0.16 eV) off on average, mostly too small, which passes our bar of 25%. LAK's and HSE06's were 12% off. In amorphous InGaZnO₄, ZnGa₂O₄ and ZnAl₂O₄, seven separations of O 1s from a metal's line, less the same in that metal's own oxide, were 92% (0.23 eV) off in r²SCAN, which misses that bar, though the sources themselves scatter by 0.1 to 0.3 eV. The shifts of metal–metal bonds in GaSe and InSe had the right sign and were 33% too small, but are too few for a test. No shift at a vacancy or a hydride was checked."], "members": [{"member": "cell 1, site 110", "note": "Its form is of a sort that usually isn't the lowest at this charge.", "r²SCAN": -1.0}, {"member": "cell 1, site 111", "note": "Its form leaves a lasting rearrangement of the film. Its form is of a sort that usually isn't the lowest at this charge.", "r²SCAN": -2.0}, {"member": "cell 1, site 145", "note": "Its form leaves a lasting rearrangement of the film. Its form is of a sort that usually isn't the lowest at this charge.", "r²SCAN": 0.0}, {"member": "cell 1, site 158", "note": "Its form is of a sort that usually isn't the lowest at this charge.", "r²SCAN": 1.0}, {"member": "cell 2, site 116", "note": "Its form is of a sort that usually isn't the lowest at this charge.", "r²SCAN": 0.0}, {"member": "cell 2, site 153", "note": "Its form is of a sort that usually isn't the lowest at this charge.", "r²SCAN": -1.0}, {"member": "cell 2, site 166", "note": "Its form is of a sort that usually isn't the lowest at this charge.", "r²SCAN": -1.0}, {"member": "cell 2, site 81", "note": "Its form is of a sort that usually isn't the lowest at this charge.", "r²SCAN": -1.0}, {"member": "cell 3, site 116", "note": "Its form is of a sort that usually isn't the lowest at this charge.", "r²SCAN": -1.0}, {"member": "cell 3, site 129", "note": "Its form is of a sort that usually isn't the lowest at this charge.", "r²SCAN": -1.0}, {"member": "cell 3, site 93", "note": "Its form is of a sort that usually isn't the lowest at this charge.", "r²SCAN": -1.0}, {"member": "cell 4, site 114", "note": "Its form is of a sort that usually isn't the lowest at this charge.", "r²SCAN": 0.0}, {"member": "cell 4, site 130", "note": "Its form is of a sort that usually isn't the lowest at this charge.", "r²SCAN": 0.0}, {"member": "cell 4, site 141", "note": "Its form leaves a lasting rearrangement of the film. Its form is of a sort that usually isn't the lowest at this charge.", "r²SCAN": 0.0}, {"member": "cell 4, site 86", "note": "Its form is of a sort that usually isn't the lowest at this charge.", "r²SCAN": -1.0}, {"member": "cell 5, site 101", "note": "Its form leaves a lasting rearrangement of the film. Its form lies over another that a wider search found at its site. Its form is of a sort that usually isn't the lowest at this charge.", "r²SCAN": -3.0}, {"member": "cell 5, site 101, from a later search", "note": "Its form leaves a lasting rearrangement of the film. Its form is of a sort that usually isn't the lowest at this charge.", "r²SCAN": -4.0}, {"member": "cell 5, site 152", "note": "Its form leaves a lasting rearrangement of the film. Its form is of a sort that usually isn't the lowest at this charge.", "r²SCAN": -1.0}, {"member": "cell 5, site 166", "note": "Its form is of a sort that usually isn't the lowest at this charge.", "r²SCAN": -4.0}, {"member": "cell 5, site 99", "note": "Its form is of a sort that usually isn't the lowest at this charge.", "r²SCAN": -1.0}, {"member": "cell 6, site 106", "note": "Its form is of a sort that usually isn't the lowest at this charge.", "r²SCAN": 0.0}, {"member": "cell 6, site 156", "note": "Its form is of a sort that usually isn't the lowest at this charge.", "r²SCAN": -1.0}, {"member": "cell 6, site 164", "note": "Its form is of a sort that usually isn't the lowest at this charge.", "r²SCAN": 0.0}, {"member": "cell 6, site 78", "note": "Its form leaves a lasting rearrangement of the film. Its form is of a sort that usually isn't the lowest at this charge.", "r²SCAN": -1.0}, {"member": "cell 7, site 120", "note": "Its form is of a sort that usually isn't the lowest at this charge.", "r²SCAN": 0.0}, {"member": "cell 7, site 136", "note": "Its form is of a sort that usually isn't the lowest at this charge.", "r²SCAN": 0.0}, {"member": "cell 7, site 147", "note": "Its form is of a sort that usually isn't the lowest at this charge.", "r²SCAN": 0.0}, {"member": "cell 7, site 152", "note": "Its form is of a sort that usually isn't the lowest at this charge.", "r²SCAN": 0.0}, {"member": "cell 8, site 127", "note": "Its form is of a sort that usually isn't the lowest at this charge.", "r²SCAN": 0.0}, {"member": "cell 8, site 142", "note": "Its form leaves a lasting rearrangement of the film. Its form is of a sort that usually isn't the lowest at this charge.", "r²SCAN": -1.0}, {"member": "cell 8, site 85", "note": "Its form is of a sort that usually isn't the lowest at this charge.", "r²SCAN": 0.0}, {"member": "cell 8, site 88", "note": "Its form is of a sort that usually isn't the lowest at this charge.", "r²SCAN": -1.0}]}, {"quantity": "the change from the perfect film in the mean initial-state shift of the O other than a hydroxyl's within 4 Å of the defect at charge −1 (with two electrons trapped on metals), in eV", "methods_and_checks": ["Plane-wave PAW DFT in VASP 6.6.1, with the potentials In_d, Ga_d_GW, Zn, O and H, at 450 eV, in a periodic amorphous cell of about 72 metal atoms, made self-consistent at the one k-point (¼, ¼, ¼). Each run begins with a rough one in PBEsol, which in a charged cell gives a BRMIX warning, as it starts from neutral atoms. Every run is a single point at a structure that r²SCAN relaxed in our DFT code, in a cell that a learned potential had quenched. A defect's structure is a minimum from a search about one site. It needn't be the lowest there, nor its charge the stable one. The cell has one defect for about 100 O, and a uniform background cancels any charge. Its O are matched to the perfect film's by the least movement, which also names any vacant site, and a distance from the defect is from the nearest of that site and its H. r²SCAN and LAK are meta-GGAs, and HSE06 is a screened hybrid. A shift is a core electron's binding energy, as XPS sees it, less its element's mean in the perfect cell. An initial-state shift has no hole, and is that of the depth of r²SCAN's 1s level, for the metals too. A shift with the hole comes from the cost in total energy of taking an electron from one atom's O 1s, In 3d, Ga 2p or Zn 2p shell and out of the cell, while the valence electrons relax, without spin, and the atoms and the other core electrons are held. That cost less the 1s level's depth is set against its mean over eight O, or two atoms of that metal, drawn at random from the perfect cell, and the difference is added to the initial-state shift. A defect's cell is aligned with the perfect one on the levels of the half of the atoms that lie furthest from the defect. The atoms described are any hydroxyl's O, the nearest metal to any H on metal and, where electrons are trapped, the nearby metal or pair of metals whose spheres gain most s electrons in r²SCAN. Beside an H, those must also match the metals that hold the electrons in our DFT code. If that leaves no O or no metal, the most changed one is added, which is that within 4 Å whose 1s level the defect moves most, up or down. In, Ga and Zn count as bonded to O within 2.65, 2.35 and 2.5 Å, and to H within 2.45, 2.2 and 2.25, and H to O within 1.3. An initial-state shift can have the wrong sign beside a defect: in our first 450 or so defects, r²SCAN's hole added 0.4 to 1.0 eV at a hydroxyl, and took 0.3 to 1.0 eV from a metal with trapped electrons, 0.2 ± 0.1 from a hydride's metal and 0.1 ± 0.2 from an O beside a vacancy. Beside a charged defect that was alone, with no free carriers, the shifts would be roughly 0.2 eV higher for each positive charge and lower for each negative one, which can be 100% of them, and that isn't added. The few drawn atoms leave the zero of the shifts with a hole unsure by about 0.04 eV, or 8% of a shift of 0.5 eV. In five defects' cells, a cutoff of 600 eV or four k-points moved r²SCAN's shifts by at most 0.01 eV, or 2% of their mean size. Between gases, such shifts were within about 5% of those of PySCF with all electrons, though each metal had only two or three gases. No larger cell was tried, and no second code has repeated a film. Against hydroxyls' measured O 1s shifts in eight crystalline hydroxides and oxyhydroxides, r²SCAN's were 14% (0.16 eV) off on average, mostly too small, which passes our bar of 25%. LAK's and HSE06's were 12% off. In amorphous InGaZnO₄, ZnGa₂O₄ and ZnAl₂O₄, seven separations of O 1s from a metal's line, less the same in that metal's own oxide, were 92% (0.23 eV) off in r²SCAN, which misses that bar, though the sources themselves scatter by 0.1 to 0.3 eV. The shifts of metal–metal bonds in GaSe and InSe had the right sign and were 33% too small, but are too few for a test. No shift at a vacancy or a hydride was checked."], "members": [{"member": "cell 1, site 110", "note": "Its form is shallow in r²SCAN, and may ionise in a larger cell. Its form leaves a lasting rearrangement of the film. Its form is of a sort that in HSE06 is almost never as stable as charge +1, except in Ga-rich films with no In.", "r²SCAN": -0.28}, {"member": "cell 1, site 111", "note": "Its form leaves a lasting rearrangement of the film. Its form is of a sort that in HSE06 is almost never as stable as charge +1, except in Ga-rich films with no In.", "r²SCAN": 0.07}, {"member": "cell 1, site 145", "note": "Its form leaves a lasting rearrangement of the film. Its form is of a sort that in HSE06 is almost never as stable as charge +1, except in Ga-rich films with no In. Its form relaxes to another structure in HSE06.", "r²SCAN": 0.09}, {"member": "cell 1, site 158", "note": "Its form is of a sort that in HSE06 is almost never as stable as charge +1, except in Ga-rich films with no In.", "r²SCAN": -0.06}, {"member": "cell 2, site 116", "note": "Its form is of a sort that in HSE06 is almost never as stable as charge +1, except in Ga-rich films with no In.", "r²SCAN": -0.06}, {"member": "cell 2, site 153", "note": "Its form is shallow in r²SCAN, and may ionise in a larger cell. Its form is of a sort that in HSE06 is almost never as stable as charge +1, except in Ga-rich films with no In.", "r²SCAN": -0.15}, {"member": "cell 2, site 166", "note": "Its form leaves a lasting rearrangement of the film. Its form is of a sort that in HSE06 is almost never as stable as charge +1, except in Ga-rich films with no In.", "r²SCAN": -0.11}, {"member": "cell 2, site 81", "note": "Its form is shallow in r²SCAN, and may ionise in a larger cell. Its form is of a sort that in HSE06 is almost never as stable as charge +1, except in Ga-rich films with no In.", "r²SCAN": -0.05}, {"member": "cell 3, site 116", "note": "Its form is shallow in r²SCAN, and may ionise in a larger cell. Its form leaves a lasting rearrangement of the film. Its form is of a sort that in HSE06 is almost never as stable as charge +1, except in Ga-rich films with no In.", "r²SCAN": -0.12}, {"member": "cell 3, site 129", "note": "Its form is shallow in r²SCAN, and may ionise in a larger cell. Its form leaves a lasting rearrangement of the film. Its form is of a sort that in HSE06 is almost never as stable as charge +1, except in Ga-rich films with no In.", "r²SCAN": -0.11}, {"member": "cell 3, site 84", "note": "Its form leaves a lasting rearrangement of the film. Its form is of a sort that in HSE06 is almost never as stable as charge +1, except in Ga-rich films with no In.", "r²SCAN": -0.05}, {"member": "cell 3, site 93", "note": "Its form is shallow in r²SCAN, and may ionise in a larger cell. Its form leaves a lasting rearrangement of the film. Its form is of a sort that in HSE06 is almost never as stable as charge +1, except in Ga-rich films with no In.", "r²SCAN": -0.22}, {"member": "cell 4, site 114", "note": "Its form leaves a lasting rearrangement of the film. Its form is of a sort that in HSE06 is almost never as stable as charge +1, except in Ga-rich films with no In.", "r²SCAN": -0.23}, {"member": "cell 4, site 130", "note": "Its form is shallow in r²SCAN, and may ionise in a larger cell. Its form leaves a lasting rearrangement of the film. Its form is of a sort that in HSE06 is almost never as stable as charge +1, except in Ga-rich films with no In.", "r²SCAN": -0.07}, {"member": "cell 4, site 141", "note": "Its form is shallow in r²SCAN, and may ionise in a larger cell. Its form leaves a lasting rearrangement of the film. Its form lies over another that a wider search found at its site. Its form is of a sort that in HSE06 is almost never as stable as charge +1, except in Ga-rich films with no In.", "r²SCAN": -0.06}, {"member": "cell 4, site 86", "note": "Its form is of a sort that in HSE06 is almost never as stable as charge +1, except in Ga-rich films with no In.", "r²SCAN": -0.02}, {"member": "cell 5, site 101", "note": "Its form leaves a lasting rearrangement of the film. Its form lies over another that a wider search found at its site. Its form is of a sort that in HSE06 is almost never as stable as charge +1, except in Ga-rich films with no In.", "r²SCAN": -0.13}, {"member": "cell 5, site 152", "note": "Its form leaves a lasting rearrangement of the film. Its form lies over another that a wider search found at its site. Its form is of a sort that in HSE06 is almost never as stable as charge +1, except in Ga-rich films with no In.", "r²SCAN": -0.13}, {"member": "cell 5, site 166", "note": "Its form leaves a lasting rearrangement of the film. Its form is of a sort that in HSE06 is almost never as stable as charge +1, except in Ga-rich films with no In.", "r²SCAN": -0.29}, {"member": "cell 5, site 99", "note": "Its form leaves a lasting rearrangement of the film. Its form is of a sort that in HSE06 is almost never as stable as charge +1, except in Ga-rich films with no In.", "r²SCAN": 0.06}, {"member": "cell 6, site 106", "note": "Its form leaves a lasting rearrangement of the film. Its form is of a sort that in HSE06 is almost never as stable as charge +1, except in Ga-rich films with no In.", "r²SCAN": -0.35}, {"member": "cell 6, site 156", "note": "Its form is of a sort that in HSE06 is almost never as stable as charge +1, except in Ga-rich films with no In.", "r²SCAN": -0.18}, {"member": "cell 6, site 164", "note": "Its form leaves a lasting rearrangement of the film. Its form is of a sort that in HSE06 is almost never as stable as charge +1, except in Ga-rich films with no In.", "r²SCAN": -0.2}, {"member": "cell 6, site 78", "note": "Its form leaves a lasting rearrangement of the film. Its form lies over another that a wider search found at its site. Its form is of a sort that in HSE06 is almost never as stable as charge +1, except in Ga-rich films with no In."}, {"member": "cell 7, site 120", "note": "Its form is shallow in r²SCAN, and may ionise in a larger cell. Its form is of a sort that in HSE06 is almost never as stable as charge +1, except in Ga-rich films with no In.", "r²SCAN": -0.06}, {"member": "cell 7, site 136", "note": "Its form is of a sort that in HSE06 is almost never as stable as charge +1, except in Ga-rich films with no In.", "r²SCAN": -0.13}, {"member": "cell 7, site 147", "note": "Its form is shallow in r²SCAN, and may ionise in a larger cell. Its form is of a sort that in HSE06 is almost never as stable as charge +1, except in Ga-rich films with no In.", "r²SCAN": -0.03}, {"member": "cell 7, site 152", "note": "Its form is of a sort that in HSE06 is almost never as stable as charge +1, except in Ga-rich films with no In.", "r²SCAN": -0.01}, {"member": "cell 8, site 127", "note": "Its form leaves a lasting rearrangement of the film. Its form is of a sort that in HSE06 is almost never as stable as charge +1, except in Ga-rich films with no In. Its form relaxes to another structure in HSE06."}, {"member": "cell 8, site 142", "note": "Its form leaves a lasting rearrangement of the film. Its form is of a sort that in HSE06 is almost never as stable as charge +1, except in Ga-rich films with no In.", "r²SCAN": 0.15}, {"member": "cell 8, site 85", "note": "Its form is of a sort that in HSE06 is almost never as stable as charge +1, except in Ga-rich films with no In.", "r²SCAN": 0.17}, {"member": "cell 8, site 88", "note": "Its form leaves a lasting rearrangement of the film. Its form is of a sort that in HSE06 is almost never as stable as charge +1, except in Ga-rich films with no In.", "r²SCAN": -0.26}]}, {"quantity": "the change from the perfect film in the number of the cell's O other than a hydroxyl's with an initial-state shift of over +0.8 eV at charge −1 (with two electrons trapped on metals)", "methods_and_checks": ["Plane-wave PAW DFT in VASP 6.6.1, with the potentials In_d, Ga_d_GW, Zn, O and H, at 450 eV, in a periodic amorphous cell of about 72 metal atoms, made self-consistent at the one k-point (¼, ¼, ¼). Each run begins with a rough one in PBEsol, which in a charged cell gives a BRMIX warning, as it starts from neutral atoms. Every run is a single point at a structure that r²SCAN relaxed in our DFT code, in a cell that a learned potential had quenched. A defect's structure is a minimum from a search about one site. It needn't be the lowest there, nor its charge the stable one. The cell has one defect for about 100 O, and a uniform background cancels any charge. Its O are matched to the perfect film's by the least movement, which also names any vacant site, and a distance from the defect is from the nearest of that site and its H. r²SCAN and LAK are meta-GGAs, and HSE06 is a screened hybrid. A shift is a core electron's binding energy, as XPS sees it, less its element's mean in the perfect cell. An initial-state shift has no hole, and is that of the depth of r²SCAN's 1s level, for the metals too. A shift with the hole comes from the cost in total energy of taking an electron from one atom's O 1s, In 3d, Ga 2p or Zn 2p shell and out of the cell, while the valence electrons relax, without spin, and the atoms and the other core electrons are held. That cost less the 1s level's depth is set against its mean over eight O, or two atoms of that metal, drawn at random from the perfect cell, and the difference is added to the initial-state shift. A defect's cell is aligned with the perfect one on the levels of the half of the atoms that lie furthest from the defect. The atoms described are any hydroxyl's O, the nearest metal to any H on metal and, where electrons are trapped, the nearby metal or pair of metals whose spheres gain most s electrons in r²SCAN. Beside an H, those must also match the metals that hold the electrons in our DFT code. If that leaves no O or no metal, the most changed one is added, which is that within 4 Å whose 1s level the defect moves most, up or down. In, Ga and Zn count as bonded to O within 2.65, 2.35 and 2.5 Å, and to H within 2.45, 2.2 and 2.25, and H to O within 1.3. An initial-state shift can have the wrong sign beside a defect: in our first 450 or so defects, r²SCAN's hole added 0.4 to 1.0 eV at a hydroxyl, and took 0.3 to 1.0 eV from a metal with trapped electrons, 0.2 ± 0.1 from a hydride's metal and 0.1 ± 0.2 from an O beside a vacancy. Beside a charged defect that was alone, with no free carriers, the shifts would be roughly 0.2 eV higher for each positive charge and lower for each negative one, which can be 100% of them, and that isn't added. The few drawn atoms leave the zero of the shifts with a hole unsure by about 0.04 eV, or 8% of a shift of 0.5 eV. In five defects' cells, a cutoff of 600 eV or four k-points moved r²SCAN's shifts by at most 0.01 eV, or 2% of their mean size. Between gases, such shifts were within about 5% of those of PySCF with all electrons, though each metal had only two or three gases. No larger cell was tried, and no second code has repeated a film. Against hydroxyls' measured O 1s shifts in eight crystalline hydroxides and oxyhydroxides, r²SCAN's were 14% (0.16 eV) off on average, mostly too small, which passes our bar of 25%. LAK's and HSE06's were 12% off. In amorphous InGaZnO₄, ZnGa₂O₄ and ZnAl₂O₄, seven separations of O 1s from a metal's line, less the same in that metal's own oxide, were 92% (0.23 eV) off in r²SCAN, which misses that bar, though the sources themselves scatter by 0.1 to 0.3 eV. The shifts of metal–metal bonds in GaSe and InSe had the right sign and were 33% too small, but are too few for a test. No shift at a vacancy or a hydride was checked."], "members": [{"member": "cell 1, site 110", "note": "Its form is shallow in r²SCAN, and may ionise in a larger cell. Its form leaves a lasting rearrangement of the film. Its form is of a sort that in HSE06 is almost never as stable as charge +1, except in Ga-rich films with no In.", "r²SCAN": -1.0}, {"member": "cell 1, site 111", "note": "Its form leaves a lasting rearrangement of the film. Its form is of a sort that in HSE06 is almost never as stable as charge +1, except in Ga-rich films with no In.", "r²SCAN": 0.0}, {"member": "cell 1, site 145", "note": "Its form leaves a lasting rearrangement of the film. Its form is of a sort that in HSE06 is almost never as stable as charge +1, except in Ga-rich films with no In. Its form relaxes to another structure in HSE06.", "r²SCAN": 0.0}, {"member": "cell 1, site 158", "note": "Its form is of a sort that in HSE06 is almost never as stable as charge +1, except in Ga-rich films with no In.", "r²SCAN": 0.0}, {"member": "cell 2, site 116", "note": "Its form is of a sort that in HSE06 is almost never as stable as charge +1, except in Ga-rich films with no In.", "r²SCAN": -1.0}, {"member": "cell 2, site 153", "note": "Its form is shallow in r²SCAN, and may ionise in a larger cell. Its form is of a sort that in HSE06 is almost never as stable as charge +1, except in Ga-rich films with no In.", "r²SCAN": -1.0}, {"member": "cell 2, site 166", "note": "Its form leaves a lasting rearrangement of the film. Its form is of a sort that in HSE06 is almost never as stable as charge +1, except in Ga-rich films with no In.", "r²SCAN": 1.0}, {"member": "cell 2, site 81", "note": "Its form is shallow in r²SCAN, and may ionise in a larger cell. Its form is of a sort that in HSE06 is almost never as stable as charge +1, except in Ga-rich films with no In.", "r²SCAN": -1.0}, {"member": "cell 3, site 116", "note": "Its form is shallow in r²SCAN, and may ionise in a larger cell. Its form leaves a lasting rearrangement of the film. Its form is of a sort that in HSE06 is almost never as stable as charge +1, except in Ga-rich films with no In.", "r²SCAN": 0.0}, {"member": "cell 3, site 129", "note": "Its form is shallow in r²SCAN, and may ionise in a larger cell. Its form leaves a lasting rearrangement of the film. Its form is of a sort that in HSE06 is almost never as stable as charge +1, except in Ga-rich films with no In.", "r²SCAN": 0.0}, {"member": "cell 3, site 84", "note": "Its form leaves a lasting rearrangement of the film. Its form is of a sort that in HSE06 is almost never as stable as charge +1, except in Ga-rich films with no In.", "r²SCAN": -1.0}, {"member": "cell 3, site 93", "note": "Its form is shallow in r²SCAN, and may ionise in a larger cell. Its form leaves a lasting rearrangement of the film. Its form is of a sort that in HSE06 is almost never as stable as charge +1, except in Ga-rich films with no In.", "r²SCAN": -1.0}, {"member": "cell 4, site 114", "note": "Its form leaves a lasting rearrangement of the film. Its form is of a sort that in HSE06 is almost never as stable as charge +1, except in Ga-rich films with no In.", "r²SCAN": -2.0}, {"member": "cell 4, site 130", "note": "Its form is shallow in r²SCAN, and may ionise in a larger cell. Its form leaves a lasting rearrangement of the film. Its form is of a sort that in HSE06 is almost never as stable as charge +1, except in Ga-rich films with no In.", "r²SCAN": -2.0}, {"member": "cell 4, site 141", "note": "Its form is shallow in r²SCAN, and may ionise in a larger cell. Its form leaves a lasting rearrangement of the film. Its form lies over another that a wider search found at its site. Its form is of a sort that in HSE06 is almost never as stable as charge +1, except in Ga-rich films with no In.", "r²SCAN": -1.0}, {"member": "cell 4, site 86", "note": "Its form is of a sort that in HSE06 is almost never as stable as charge +1, except in Ga-rich films with no In.", "r²SCAN": -2.0}, {"member": "cell 5, site 101", "note": "Its form leaves a lasting rearrangement of the film. Its form lies over another that a wider search found at its site. Its form is of a sort that in HSE06 is almost never as stable as charge +1, except in Ga-rich films with no In.", "r²SCAN": -1.0}, {"member": "cell 5, site 152", "note": "Its form leaves a lasting rearrangement of the film. Its form lies over another that a wider search found at its site. Its form is of a sort that in HSE06 is almost never as stable as charge +1, except in Ga-rich films with no In.", "r²SCAN": -4.0}, {"member": "cell 5, site 166", "note": "Its form leaves a lasting rearrangement of the film. Its form is of a sort that in HSE06 is almost never as stable as charge +1, except in Ga-rich films with no In.", "r²SCAN": -1.0}, {"member": "cell 5, site 99", "note": "Its form leaves a lasting rearrangement of the film. Its form is of a sort that in HSE06 is almost never as stable as charge +1, except in Ga-rich films with no In.", "r²SCAN": -1.0}, {"member": "cell 6, site 106", "note": "Its form leaves a lasting rearrangement of the film. Its form is of a sort that in HSE06 is almost never as stable as charge +1, except in Ga-rich films with no In.", "r²SCAN": -1.0}, {"member": "cell 6, site 156", "note": "Its form is of a sort that in HSE06 is almost never as stable as charge +1, except in Ga-rich films with no In.", "r²SCAN": 1.0}, {"member": "cell 6, site 164", "note": "Its form leaves a lasting rearrangement of the film. Its form is of a sort that in HSE06 is almost never as stable as charge +1, except in Ga-rich films with no In.", "r²SCAN": 1.0}, {"member": "cell 6, site 78", "note": "Its form leaves a lasting rearrangement of the film. Its form lies over another that a wider search found at its site. Its form is of a sort that in HSE06 is almost never as stable as charge +1, except in Ga-rich films with no In.", "r²SCAN": 2.0}, {"member": "cell 7, site 120", "note": "Its form is shallow in r²SCAN, and may ionise in a larger cell. Its form is of a sort that in HSE06 is almost never as stable as charge +1, except in Ga-rich films with no In.", "r²SCAN": 0.0}, {"member": "cell 7, site 136", "note": "Its form is of a sort that in HSE06 is almost never as stable as charge +1, except in Ga-rich films with no In.", "r²SCAN": 0.0}, {"member": "cell 7, site 147", "note": "Its form is shallow in r²SCAN, and may ionise in a larger cell. Its form is of a sort that in HSE06 is almost never as stable as charge +1, except in Ga-rich films with no In.", "r²SCAN": 0.0}, {"member": "cell 7, site 152", "note": "Its form is of a sort that in HSE06 is almost never as stable as charge +1, except in Ga-rich films with no In.", "r²SCAN": 0.0}, {"member": "cell 8, site 127", "note": "Its form leaves a lasting rearrangement of the film. Its form is of a sort that in HSE06 is almost never as stable as charge +1, except in Ga-rich films with no In. Its form relaxes to another structure in HSE06.", "r²SCAN": -1.0}, {"member": "cell 8, site 142", "note": "Its form leaves a lasting rearrangement of the film. Its form is of a sort that in HSE06 is almost never as stable as charge +1, except in Ga-rich films with no In.", "r²SCAN": -1.0}, {"member": "cell 8, site 85", "note": "Its form is of a sort that in HSE06 is almost never as stable as charge +1, except in Ga-rich films with no In.", "r²SCAN": -1.0}, {"member": "cell 8, site 88", "note": "Its form leaves a lasting rearrangement of the film. Its form is of a sort that in HSE06 is almost never as stable as charge +1, except in Ga-rich films with no In.", "r²SCAN": -1.0}]}, {"quantity": "the change from the perfect film in the mean initial-state shift of the O other than a hydroxyl's within 4 Å of the defect at charge +1, in eV", "methods_and_checks": ["Plane-wave PAW DFT in VASP 6.6.1, with the potentials In_d, Ga_d_GW, Zn, O and H, at 450 eV, in a periodic amorphous cell of about 72 metal atoms, made self-consistent at the one k-point (¼, ¼, ¼). Each run begins with a rough one in PBEsol, which in a charged cell gives a BRMIX warning, as it starts from neutral atoms. Every run is a single point at a structure that r²SCAN relaxed in our DFT code, in a cell that a learned potential had quenched. A defect's structure is a minimum from a search about one site. It needn't be the lowest there, nor its charge the stable one. The cell has one defect for about 100 O, and a uniform background cancels any charge. Its O are matched to the perfect film's by the least movement, which also names any vacant site, and a distance from the defect is from the nearest of that site and its H. r²SCAN and LAK are meta-GGAs, and HSE06 is a screened hybrid. A shift is a core electron's binding energy, as XPS sees it, less its element's mean in the perfect cell. An initial-state shift has no hole, and is that of the depth of r²SCAN's 1s level, for the metals too. A shift with the hole comes from the cost in total energy of taking an electron from one atom's O 1s, In 3d, Ga 2p or Zn 2p shell and out of the cell, while the valence electrons relax, without spin, and the atoms and the other core electrons are held. That cost less the 1s level's depth is set against its mean over eight O, or two atoms of that metal, drawn at random from the perfect cell, and the difference is added to the initial-state shift. A defect's cell is aligned with the perfect one on the levels of the half of the atoms that lie furthest from the defect. The atoms described are any hydroxyl's O, the nearest metal to any H on metal and, where electrons are trapped, the nearby metal or pair of metals whose spheres gain most s electrons in r²SCAN. Beside an H, those must also match the metals that hold the electrons in our DFT code. If that leaves no O or no metal, the most changed one is added, which is that within 4 Å whose 1s level the defect moves most, up or down. In, Ga and Zn count as bonded to O within 2.65, 2.35 and 2.5 Å, and to H within 2.45, 2.2 and 2.25, and H to O within 1.3. An initial-state shift can have the wrong sign beside a defect: in our first 450 or so defects, r²SCAN's hole added 0.4 to 1.0 eV at a hydroxyl, and took 0.3 to 1.0 eV from a metal with trapped electrons, 0.2 ± 0.1 from a hydride's metal and 0.1 ± 0.2 from an O beside a vacancy. Beside a charged defect that was alone, with no free carriers, the shifts would be roughly 0.2 eV higher for each positive charge and lower for each negative one, which can be 100% of them, and that isn't added. The few drawn atoms leave the zero of the shifts with a hole unsure by about 0.04 eV, or 8% of a shift of 0.5 eV. In five defects' cells, a cutoff of 600 eV or four k-points moved r²SCAN's shifts by at most 0.01 eV, or 2% of their mean size. Between gases, such shifts were within about 5% of those of PySCF with all electrons, though each metal had only two or three gases. No larger cell was tried, and no second code has repeated a film. Against hydroxyls' measured O 1s shifts in eight crystalline hydroxides and oxyhydroxides, r²SCAN's were 14% (0.16 eV) off on average, mostly too small, which passes our bar of 25%. LAK's and HSE06's were 12% off. In amorphous InGaZnO₄, ZnGa₂O₄ and ZnAl₂O₄, seven separations of O 1s from a metal's line, less the same in that metal's own oxide, were 92% (0.23 eV) off in r²SCAN, which misses that bar, though the sources themselves scatter by 0.1 to 0.3 eV. The shifts of metal–metal bonds in GaSe and InSe had the right sign and were 33% too small, but are too few for a test. No shift at a vacancy or a hydride was checked."], "members": [{"member": "cell 1, site 110", "r²SCAN": 0.15}, {"member": "cell 1, site 111", "r²SCAN": 0.1}, {"member": "cell 1, site 145", "note": "Its form leaves a lasting rearrangement of the film.", "r²SCAN": -0.15}, {"member": "cell 1, site 158", "r²SCAN": 0.1}, {"member": "cell 2, site 116", "r²SCAN": 0.12}, {"member": "cell 2, site 153"}, {"member": "cell 2, site 166"}, {"member": "cell 2, site 81", "r²SCAN": 0.06}, {"member": "cell 3, site 116", "note": "Its form leaves a lasting rearrangement of the film.", "r²SCAN": 0.1}, {"member": "cell 3, site 129", "note": "Its form leaves a lasting rearrangement of the film.", "r²SCAN": -0.03}, {"member": "cell 3, site 84", "note": "Its form leaves a lasting rearrangement of the film.", "r²SCAN": 0.06}, {"member": "cell 3, site 93", "note": "Its form leaves a lasting rearrangement of the film.", "r²SCAN": 0.04}, {"member": "cell 4, site 114", "note": "Its form leaves a lasting rearrangement of the film. Its form relaxes to another structure in HSE06."}, {"member": "cell 4, site 130", "note": "Its form lies over another that a wider search found at its site.", "r²SCAN": 0.11}, {"member": "cell 4, site 130, from a later search", "r²SCAN": 0.09}, {"member": "cell 4, site 141", "r²SCAN": 0.13}, {"member": "cell 4, site 86", "r²SCAN": 0.17}, {"member": "cell 5, site 101", "note": "Its form lies over another that a wider search found at its site.", "r²SCAN": 0.11}, {"member": "cell 5, site 101, from a later search", "r²SCAN": 0.05}, {"member": "cell 5, site 152", "note": "Its form leaves a lasting rearrangement of the film."}, {"member": "cell 5, site 166", "note": "Its form lies over another that a wider search found at its site.", "r²SCAN": 0.04}, {"member": "cell 5, site 166, from a later search", "r²SCAN": 0.11}, {"member": "cell 5, site 99", "r²SCAN": 0.1}, {"member": "cell 6, site 106", "note": "Its form leaves a lasting rearrangement of the film. Its form lies over another that a wider search found at its site.", "r²SCAN": -0.03}, {"member": "cell 6, site 106, from a later search", "note": "Its form leaves a lasting rearrangement of the film.", "r²SCAN": 0.09}, {"member": "cell 6, site 156", "note": "Its form leaves a lasting rearrangement of the film.", "r²SCAN": -0.02}, {"member": "cell 6, site 164", "r²SCAN": 0.21}, {"member": "cell 6, site 78"}, {"member": "cell 7, site 120"}, {"member": "cell 7, site 136", "r²SCAN": 0.01}, {"member": "cell 7, site 147"}, {"member": "cell 7, site 152", "r²SCAN": -0.07}, {"member": "cell 8, site 127", "note": "Its form leaves a lasting rearrangement of the film.", "r²SCAN": 0.01}, {"member": "cell 8, site 142", "r²SCAN": 0.16}, {"member": "cell 8, site 85", "note": "Its form lies over another that a wider search found at its site."}, {"member": "cell 8, site 85, from a later search", "r²SCAN": 0.35}, {"member": "cell 8, site 88", "r²SCAN": 0.2}]}, {"quantity": "the change from the perfect film in the number of the cell's O other than a hydroxyl's with an initial-state shift of over +0.8 eV at charge +1", "methods_and_checks": ["Plane-wave PAW DFT in VASP 6.6.1, with the potentials In_d, Ga_d_GW, Zn, O and H, at 450 eV, in a periodic amorphous cell of about 72 metal atoms, made self-consistent at the one k-point (¼, ¼, ¼). Each run begins with a rough one in PBEsol, which in a charged cell gives a BRMIX warning, as it starts from neutral atoms. Every run is a single point at a structure that r²SCAN relaxed in our DFT code, in a cell that a learned potential had quenched. A defect's structure is a minimum from a search about one site. It needn't be the lowest there, nor its charge the stable one. The cell has one defect for about 100 O, and a uniform background cancels any charge. Its O are matched to the perfect film's by the least movement, which also names any vacant site, and a distance from the defect is from the nearest of that site and its H. r²SCAN and LAK are meta-GGAs, and HSE06 is a screened hybrid. A shift is a core electron's binding energy, as XPS sees it, less its element's mean in the perfect cell. An initial-state shift has no hole, and is that of the depth of r²SCAN's 1s level, for the metals too. A shift with the hole comes from the cost in total energy of taking an electron from one atom's O 1s, In 3d, Ga 2p or Zn 2p shell and out of the cell, while the valence electrons relax, without spin, and the atoms and the other core electrons are held. That cost less the 1s level's depth is set against its mean over eight O, or two atoms of that metal, drawn at random from the perfect cell, and the difference is added to the initial-state shift. A defect's cell is aligned with the perfect one on the levels of the half of the atoms that lie furthest from the defect. The atoms described are any hydroxyl's O, the nearest metal to any H on metal and, where electrons are trapped, the nearby metal or pair of metals whose spheres gain most s electrons in r²SCAN. Beside an H, those must also match the metals that hold the electrons in our DFT code. If that leaves no O or no metal, the most changed one is added, which is that within 4 Å whose 1s level the defect moves most, up or down. In, Ga and Zn count as bonded to O within 2.65, 2.35 and 2.5 Å, and to H within 2.45, 2.2 and 2.25, and H to O within 1.3. An initial-state shift can have the wrong sign beside a defect: in our first 450 or so defects, r²SCAN's hole added 0.4 to 1.0 eV at a hydroxyl, and took 0.3 to 1.0 eV from a metal with trapped electrons, 0.2 ± 0.1 from a hydride's metal and 0.1 ± 0.2 from an O beside a vacancy. Beside a charged defect that was alone, with no free carriers, the shifts would be roughly 0.2 eV higher for each positive charge and lower for each negative one, which can be 100% of them, and that isn't added. The few drawn atoms leave the zero of the shifts with a hole unsure by about 0.04 eV, or 8% of a shift of 0.5 eV. In five defects' cells, a cutoff of 600 eV or four k-points moved r²SCAN's shifts by at most 0.01 eV, or 2% of their mean size. Between gases, such shifts were within about 5% of those of PySCF with all electrons, though each metal had only two or three gases. No larger cell was tried, and no second code has repeated a film. Against hydroxyls' measured O 1s shifts in eight crystalline hydroxides and oxyhydroxides, r²SCAN's were 14% (0.16 eV) off on average, mostly too small, which passes our bar of 25%. LAK's and HSE06's were 12% off. In amorphous InGaZnO₄, ZnGa₂O₄ and ZnAl₂O₄, seven separations of O 1s from a metal's line, less the same in that metal's own oxide, were 92% (0.23 eV) off in r²SCAN, which misses that bar, though the sources themselves scatter by 0.1 to 0.3 eV. The shifts of metal–metal bonds in GaSe and InSe had the right sign and were 33% too small, but are too few for a test. No shift at a vacancy or a hydride was checked."], "members": [{"member": "cell 1, site 110", "r²SCAN": 0.0}, {"member": "cell 1, site 111", "r²SCAN": 1.0}, {"member": "cell 1, site 145", "note": "Its form leaves a lasting rearrangement of the film.", "r²SCAN": -1.0}, {"member": "cell 1, site 158", "r²SCAN": 0.0}, {"member": "cell 2, site 116", "r²SCAN": 0.0}, {"member": "cell 2, site 153", "r²SCAN": 0.0}, {"member": "cell 2, site 166", "r²SCAN": -1.0}, {"member": "cell 2, site 81", "r²SCAN": -1.0}, {"member": "cell 3, site 116", "note": "Its form leaves a lasting rearrangement of the film.", "r²SCAN": -1.0}, {"member": "cell 3, site 129", "note": "Its form leaves a lasting rearrangement of the film.", "r²SCAN": 0.0}, {"member": "cell 3, site 84", "note": "Its form leaves a lasting rearrangement of the film.", "r²SCAN": -1.0}, {"member": "cell 3, site 93", "note": "Its form leaves a lasting rearrangement of the film.", "r²SCAN": 1.0}, {"member": "cell 4, site 114", "note": "Its form leaves a lasting rearrangement of the film. Its form relaxes to another structure in HSE06.", "r²SCAN": 0.0}, {"member": "cell 4, site 130", "note": "Its form lies over another that a wider search found at its site.", "r²SCAN": -1.0}, {"member": "cell 4, site 130, from a later search", "r²SCAN": 0.0}, {"member": "cell 4, site 141", "r²SCAN": -2.0}, {"member": "cell 4, site 86", "r²SCAN": -1.0}, {"member": "cell 5, site 101", "note": "Its form lies over another that a wider search found at its site.", "r²SCAN": 0.0}, {"member": "cell 5, site 101, from a later search", "r²SCAN": 1.0}, {"member": "cell 5, site 152", "note": "Its form leaves a lasting rearrangement of the film.", "r²SCAN": -2.0}, {"member": "cell 5, site 166", "note": "Its form lies over another that a wider search found at its site.", "r²SCAN": 1.0}, {"member": "cell 5, site 166, from a later search", "r²SCAN": -2.0}, {"member": "cell 5, site 99", "r²SCAN": 0.0}, {"member": "cell 6, site 106", "note": "Its form leaves a lasting rearrangement of the film. Its form lies over another that a wider search found at its site.", "r²SCAN": -1.0}, {"member": "cell 6, site 106, from a later search", "note": "Its form leaves a lasting rearrangement of the film.", "r²SCAN": 1.0}, {"member": "cell 6, site 156", "note": "Its form leaves a lasting rearrangement of the film.", "r²SCAN": 2.0}, {"member": "cell 6, site 164", "r²SCAN": 1.0}, {"member": "cell 6, site 78", "r²SCAN": 0.0}, {"member": "cell 7, site 120", "r²SCAN": 0.0}, {"member": "cell 7, site 136", "r²SCAN": 0.0}, {"member": "cell 7, site 147", "r²SCAN": 0.0}, {"member": "cell 7, site 152", "r²SCAN": 0.0}, {"member": "cell 8, site 127", "note": "Its form leaves a lasting rearrangement of the film.", "r²SCAN": -1.0}, {"member": "cell 8, site 142", "r²SCAN": 0.0}, {"member": "cell 8, site 85", "note": "Its form lies over another that a wider search found at its site.", "r²SCAN": 1.0}, {"member": "cell 8, site 85, from a later search", "r²SCAN": -1.0}, {"member": "cell 8, site 88", "r²SCAN": 1.0}]}, {"quantity": "the In 3d shift of a metal with a share of the trapped electrons at charge −1 (with two electrons trapped on metals), with the hole, in eV", "methods_and_checks": ["Plane-wave PAW DFT in VASP 6.6.1, with the potentials In_d, Ga_d_GW, Zn, O and H, at 450 eV, in a periodic amorphous cell of about 72 metal atoms, made self-consistent at the one k-point (¼, ¼, ¼). Each run begins with a rough one in PBEsol, which in a charged cell gives a BRMIX warning, as it starts from neutral atoms. Every run is a single point at a structure that r²SCAN relaxed in our DFT code, in a cell that a learned potential had quenched. A defect's structure is a minimum from a search about one site. It needn't be the lowest there, nor its charge the stable one. The cell has one defect for about 100 O, and a uniform background cancels any charge. Its O are matched to the perfect film's by the least movement, which also names any vacant site, and a distance from the defect is from the nearest of that site and its H. r²SCAN and LAK are meta-GGAs, and HSE06 is a screened hybrid. A shift is a core electron's binding energy, as XPS sees it, less its element's mean in the perfect cell. An initial-state shift has no hole, and is that of the depth of r²SCAN's 1s level, for the metals too. A shift with the hole comes from the cost in total energy of taking an electron from one atom's O 1s, In 3d, Ga 2p or Zn 2p shell and out of the cell, while the valence electrons relax, without spin, and the atoms and the other core electrons are held. That cost less the 1s level's depth is set against its mean over eight O, or two atoms of that metal, drawn at random from the perfect cell, and the difference is added to the initial-state shift. A defect's cell is aligned with the perfect one on the levels of the half of the atoms that lie furthest from the defect. The atoms described are any hydroxyl's O, the nearest metal to any H on metal and, where electrons are trapped, the nearby metal or pair of metals whose spheres gain most s electrons in r²SCAN. Beside an H, those must also match the metals that hold the electrons in our DFT code. If that leaves no O or no metal, the most changed one is added, which is that within 4 Å whose 1s level the defect moves most, up or down. In, Ga and Zn count as bonded to O within 2.65, 2.35 and 2.5 Å, and to H within 2.45, 2.2 and 2.25, and H to O within 1.3. An initial-state shift can have the wrong sign beside a defect: in our first 450 or so defects, r²SCAN's hole added 0.4 to 1.0 eV at a hydroxyl, and took 0.3 to 1.0 eV from a metal with trapped electrons, 0.2 ± 0.1 from a hydride's metal and 0.1 ± 0.2 from an O beside a vacancy. Beside a charged defect that was alone, with no free carriers, the shifts would be roughly 0.2 eV higher for each positive charge and lower for each negative one, which can be 100% of them, and that isn't added. The few drawn atoms leave the zero of the shifts with a hole unsure by about 0.04 eV, or 8% of a shift of 0.5 eV. In five defects' cells, a cutoff of 600 eV or four k-points moved r²SCAN's shifts by at most 0.01 eV, or 2% of their mean size. Between gases, such shifts were within about 5% of those of PySCF with all electrons, though each metal had only two or three gases. No larger cell was tried, and no second code has repeated a film. Against hydroxyls' measured O 1s shifts in eight crystalline hydroxides and oxyhydroxides, r²SCAN's were 14% (0.16 eV) off on average, mostly too small, which passes our bar of 25%. LAK's and HSE06's were 12% off. In amorphous InGaZnO₄, ZnGa₂O₄ and ZnAl₂O₄, seven separations of O 1s from a metal's line, less the same in that metal's own oxide, were 92% (0.23 eV) off in r²SCAN, which misses that bar, though the sources themselves scatter by 0.1 to 0.3 eV. The shifts of metal–metal bonds in GaSe and InSe had the right sign and were 33% too small, but are too few for a test. No shift at a vacancy or a hydride was checked."], "members": [{"member": "cell 1, site 110, In 10 (3 O)", "note": "Its form is shallow in r²SCAN, and may ionise in a larger cell. Its form leaves a lasting rearrangement of the film. Its form is of a sort that in HSE06 is almost never as stable as charge +1, except in Ga-rich films with no In.", "r²SCAN": -0.45, "LAK": -0.41, "HSE06": -0.55}, {"member": "cell 1, site 111, In 12 (3 O)", "note": "Its form leaves a lasting rearrangement of the film. Its form is of a sort that in HSE06 is almost never as stable as charge +1, except in Ga-rich films with no In.", "LAK": -0.11, "HSE06": -0.21}, {"member": "cell 1, site 145, In 3 (3 O)", "note": "Its form leaves a lasting rearrangement of the film. Its form is of a sort that in HSE06 is almost never as stable as charge +1, except in Ga-rich films with no In. Its form relaxes to another structure in HSE06.", "r²SCAN": 0.36, "LAK": 0.42, "HSE06": 0.36}, {"member": "cell 1, site 145, In 8 (5 O)", "note": "Its form leaves a lasting rearrangement of the film. Its form is of a sort that in HSE06 is almost never as stable as charge +1, except in Ga-rich films with no In. Its form relaxes to another structure in HSE06.", "r²SCAN": -0.03, "LAK": -0.03, "HSE06": -0.08}, {"member": "cell 1, site 158, In 17 (5 O)", "note": "Its form is of a sort that in HSE06 is almost never as stable as charge +1, except in Ga-rich films with no In.", "LAK": -0.37, "HSE06": -0.48}, {"member": "cell 1, site 158, In 20 (4 O)", "note": "Its form is of a sort that in HSE06 is almost never as stable as charge +1, except in Ga-rich films with no In.", "r²SCAN": -0.33, "LAK": -0.35}, {"member": "cell 2, site 116, In 4 (4 O)", "note": "Its form is of a sort that in HSE06 is almost never as stable as charge +1, except in Ga-rich films with no In.", "r²SCAN": 0.09, "LAK": 0.09, "HSE06": 0.08}, {"member": "cell 2, site 116, In 9 (4 O)", "note": "Its form is of a sort that in HSE06 is almost never as stable as charge +1, except in Ga-rich films with no In.", "r²SCAN": 0.01, "LAK": -0.03, "HSE06": 0.0}, {"member": "cell 3, site 116, In 2 (3 O)", "note": "Its form is shallow in r²SCAN, and may ionise in a larger cell. Its form leaves a lasting rearrangement of the film. Its form is of a sort that in HSE06 is almost never as stable as charge +1, except in Ga-rich films with no In.", "r²SCAN": -0.78, "LAK": -0.8, "HSE06": -0.87}, {"member": "cell 3, site 84, In 13 (4 O)", "note": "Its form leaves a lasting rearrangement of the film. Its form is of a sort that in HSE06 is almost never as stable as charge +1, except in Ga-rich films with no In.", "r²SCAN": -0.24, "LAK": -0.24, "HSE06": -0.28}, {"member": "cell 3, site 84, In 22 (4 O)", "note": "Its form leaves a lasting rearrangement of the film. Its form is of a sort that in HSE06 is almost never as stable as charge +1, except in Ga-rich films with no In.", "r²SCAN": -0.23, "LAK": -0.29, "HSE06": -0.26}, {"member": "cell 3, site 93, In 20 (4 O)", "note": "Its form is shallow in r²SCAN, and may ionise in a larger cell. Its form leaves a lasting rearrangement of the film. Its form is of a sort that in HSE06 is almost never as stable as charge +1, except in Ga-rich films with no In.", "r²SCAN": -0.65, "LAK": -0.69, "HSE06": -0.73}, {"member": "cell 4, site 114, In 8 (4 O)", "note": "Its form leaves a lasting rearrangement of the film. Its form is of a sort that in HSE06 is almost never as stable as charge +1, except in Ga-rich films with no In.", "r²SCAN": -0.72, "LAK": -0.75, "HSE06": -0.82}, {"member": "cell 4, site 130, In 0 (4 O)", "note": "Its form is shallow in r²SCAN, and may ionise in a larger cell. Its form leaves a lasting rearrangement of the film. Its form is of a sort that in HSE06 is almost never as stable as charge +1, except in Ga-rich films with no In.", "r²SCAN": -0.4, "HSE06": -0.48}, {"member": "cell 4, site 130, In 4 (5 O)", "note": "Its form is shallow in r²SCAN, and may ionise in a larger cell. Its form leaves a lasting rearrangement of the film. Its form is of a sort that in HSE06 is almost never as stable as charge +1, except in Ga-rich films with no In.", "r²SCAN": -0.18, "LAK": -0.18, "HSE06": -0.22}, {"member": "cell 4, site 141, In 13 (4 O)", "note": "Its form is shallow in r²SCAN, and may ionise in a larger cell. Its form leaves a lasting rearrangement of the film. Its form lies over another that a wider search found at its site. Its form is of a sort that in HSE06 is almost never as stable as charge +1, except in Ga-rich films with no In.", "r²SCAN": -0.56, "HSE06": -0.65}, {"member": "cell 4, site 141, In 7 (5 O)", "note": "Its form is shallow in r²SCAN, and may ionise in a larger cell. Its form leaves a lasting rearrangement of the film. Its form lies over another that a wider search found at its site. Its form is of a sort that in HSE06 is almost never as stable as charge +1, except in Ga-rich films with no In.", "r²SCAN": -0.66, "LAK": -0.66, "HSE06": -0.78}, {"member": "cell 4, site 86, In 15 (2 O)", "note": "Its form is of a sort that in HSE06 is almost never as stable as charge +1, except in Ga-rich films with no In.", "r²SCAN": 0.01, "LAK": 0.03, "HSE06": -0.01}, {"member": "cell 5, site 152, In 7 (4 O)", "note": "Its form leaves a lasting rearrangement of the film. Its form lies over another that a wider search found at its site. Its form is of a sort that in HSE06 is almost never as stable as charge +1, except in Ga-rich films with no In.", "r²SCAN": -0.46, "LAK": -0.44, "HSE06": -0.51}, {"member": "cell 5, site 166, In 16 (3 O)", "note": "Its form leaves a lasting rearrangement of the film. Its form is of a sort that in HSE06 is almost never as stable as charge +1, except in Ga-rich films with no In.", "r²SCAN": -0.45, "LAK": -0.41, "HSE06": -0.52}, {"member": "cell 5, site 99, In 13 (3 O)", "note": "Its form leaves a lasting rearrangement of the film. Its form is of a sort that in HSE06 is almost never as stable as charge +1, except in Ga-rich films with no In.", "r²SCAN": -0.37, "LAK": -0.36, "HSE06": -0.41}, {"member": "cell 5, site 99, In 3 (4 O)", "note": "Its form leaves a lasting rearrangement of the film. Its form is of a sort that in HSE06 is almost never as stable as charge +1, except in Ga-rich films with no In.", "r²SCAN": -0.33, "LAK": -0.35, "HSE06": -0.36}, {"member": "cell 6, site 106, In 2 (4 O)", "note": "Its form leaves a lasting rearrangement of the film. Its form is of a sort that in HSE06 is almost never as stable as charge +1, except in Ga-rich films with no In.", "r²SCAN": -0.2, "HSE06": -0.24}, {"member": "cell 6, site 106, In 3 (4 O)", "note": "Its form leaves a lasting rearrangement of the film. Its form is of a sort that in HSE06 is almost never as stable as charge +1, except in Ga-rich films with no In.", "r²SCAN": -0.13, "LAK": -0.17, "HSE06": -0.16}, {"member": "cell 6, site 156, In 3 (3 O)", "note": "Its form is of a sort that in HSE06 is almost never as stable as charge +1, except in Ga-rich films with no In.", "r²SCAN": -0.25, "LAK": -0.29, "HSE06": -0.29}, {"member": "cell 6, site 164, In 15 (4 O)", "note": "Its form leaves a lasting rearrangement of the film. Its form is of a sort that in HSE06 is almost never as stable as charge +1, except in Ga-rich films with no In.", "r²SCAN": -0.38, "HSE06": -0.45}, {"member": "cell 6, site 78, In 0 (3 O)", "note": "Its form leaves a lasting rearrangement of the film. Its form lies over another that a wider search found at its site. Its form is of a sort that in HSE06 is almost never as stable as charge +1, except in Ga-rich films with no In.", "r²SCAN": -0.4, "LAK": -0.36, "HSE06": -0.47}, {"member": "cell 7, site 120, In 21 (4 O)", "note": "Its form is shallow in r²SCAN, and may ionise in a larger cell. Its form is of a sort that in HSE06 is almost never as stable as charge +1, except in Ga-rich films with no In.", "r²SCAN": -0.6, "LAK": -0.59, "HSE06": -0.7}, {"member": "cell 7, site 136, In 21 (4 O)", "note": "Its form is of a sort that in HSE06 is almost never as stable as charge +1, except in Ga-rich films with no In.", "r²SCAN": -0.58, "LAK": -0.58, "HSE06": -0.65}, {"note": "Its form is shallow in r²SCAN, and may ionise in a larger cell. Its form is of a sort that in HSE06 is almost never as stable as charge +1, except in Ga-rich films with no In."}, {"member": "cell 8, site 127, In 13 (4 O)", "note": "Its form leaves a lasting rearrangement of the film. Its form is of a sort that in HSE06 is almost never as stable as charge +1, except in Ga-rich films with no In. Its form relaxes to another structure in HSE06.", "r²SCAN": 0.05, "LAK": 0.06, "HSE06": 0.04}, {"member": "cell 8, site 127, In 19 (4 O)", "note": "Its form leaves a lasting rearrangement of the film. Its form is of a sort that in HSE06 is almost never as stable as charge +1, except in Ga-rich films with no In. Its form relaxes to another structure in HSE06.", "r²SCAN": -0.25, "LAK": -0.26, "HSE06": -0.27}, {"member": "cell 8, site 142, In 1 (4 O)", "note": "Its form leaves a lasting rearrangement of the film. Its form is of a sort that in HSE06 is almost never as stable as charge +1, except in Ga-rich films with no In.", "r²SCAN": -0.1, "LAK": -0.15, "HSE06": -0.12}, {"member": "cell 8, site 142, In 3 (3 O)", "note": "Its form leaves a lasting rearrangement of the film. Its form is of a sort that in HSE06 is almost never as stable as charge +1, except in Ga-rich films with no In.", "r²SCAN": -0.21, "LAK": -0.18, "HSE06": -0.24}, {"member": "cell 8, site 85, In 15 (5 O)", "note": "Its form is of a sort that in HSE06 is almost never as stable as charge +1, except in Ga-rich films with no In.", "LAK": -0.18, "HSE06": -0.23}, {"member": "cell 8, site 85, In 21 (4 O)", "note": "Its form is of a sort that in HSE06 is almost never as stable as charge +1, except in Ga-rich films with no In.", "r²SCAN": -0.21, "LAK": -0.18, "HSE06": -0.25}, {"member": "cell 8, site 88, In 11 (3 O)", "note": "Its form leaves a lasting rearrangement of the film. Its form is of a sort that in HSE06 is almost never as stable as charge +1, except in Ga-rich films with no In.", "r²SCAN": -0.65, "LAK": -0.69, "HSE06": -0.68}, {"member": "cell 8, site 88, In 8 (4 O)", "note": "Its form leaves a lasting rearrangement of the film. Its form is of a sort that in HSE06 is almost never as stable as charge +1, except in Ga-rich films with no In.", "r²SCAN": -0.4, "LAK": -0.41, "HSE06": -0.44}]}, {"quantity": "the In 3d shift of the nearest metal to an H on metal at charge −1, with the hole, in eV", "methods_and_checks": ["Plane-wave PAW DFT in VASP 6.6.1, with the potentials In_d, Ga_d_GW, Zn, O and H, at 450 eV, in a periodic amorphous cell of about 72 metal atoms, made self-consistent at the one k-point (¼, ¼, ¼). Each run begins with a rough one in PBEsol, which in a charged cell gives a BRMIX warning, as it starts from neutral atoms. Every run is a single point at a structure that r²SCAN relaxed in our DFT code, in a cell that a learned potential had quenched. A defect's structure is a minimum from a search about one site. It needn't be the lowest there, nor its charge the stable one. The cell has one defect for about 100 O, and a uniform background cancels any charge. Its O are matched to the perfect film's by the least movement, which also names any vacant site, and a distance from the defect is from the nearest of that site and its H. r²SCAN and LAK are meta-GGAs, and HSE06 is a screened hybrid. A shift is a core electron's binding energy, as XPS sees it, less its element's mean in the perfect cell. An initial-state shift has no hole, and is that of the depth of r²SCAN's 1s level, for the metals too. A shift with the hole comes from the cost in total energy of taking an electron from one atom's O 1s, In 3d, Ga 2p or Zn 2p shell and out of the cell, while the valence electrons relax, without spin, and the atoms and the other core electrons are held. That cost less the 1s level's depth is set against its mean over eight O, or two atoms of that metal, drawn at random from the perfect cell, and the difference is added to the initial-state shift. A defect's cell is aligned with the perfect one on the levels of the half of the atoms that lie furthest from the defect. The atoms described are any hydroxyl's O, the nearest metal to any H on metal and, where electrons are trapped, the nearby metal or pair of metals whose spheres gain most s electrons in r²SCAN. Beside an H, those must also match the metals that hold the electrons in our DFT code. If that leaves no O or no metal, the most changed one is added, which is that within 4 Å whose 1s level the defect moves most, up or down. In, Ga and Zn count as bonded to O within 2.65, 2.35 and 2.5 Å, and to H within 2.45, 2.2 and 2.25, and H to O within 1.3. An initial-state shift can have the wrong sign beside a defect: in our first 450 or so defects, r²SCAN's hole added 0.4 to 1.0 eV at a hydroxyl, and took 0.3 to 1.0 eV from a metal with trapped electrons, 0.2 ± 0.1 from a hydride's metal and 0.1 ± 0.2 from an O beside a vacancy. Beside a charged defect that was alone, with no free carriers, the shifts would be roughly 0.2 eV higher for each positive charge and lower for each negative one, which can be 100% of them, and that isn't added. The few drawn atoms leave the zero of the shifts with a hole unsure by about 0.04 eV, or 8% of a shift of 0.5 eV. In five defects' cells, a cutoff of 600 eV or four k-points moved r²SCAN's shifts by at most 0.01 eV, or 2% of their mean size. Between gases, such shifts were within about 5% of those of PySCF with all electrons, though each metal had only two or three gases. No larger cell was tried, and no second code has repeated a film. Against hydroxyls' measured O 1s shifts in eight crystalline hydroxides and oxyhydroxides, r²SCAN's were 14% (0.16 eV) off on average, mostly too small, which passes our bar of 25%. LAK's and HSE06's were 12% off. In amorphous InGaZnO₄, ZnGa₂O₄ and ZnAl₂O₄, seven separations of O 1s from a metal's line, less the same in that metal's own oxide, were 92% (0.23 eV) off in r²SCAN, which misses that bar, though the sources themselves scatter by 0.1 to 0.3 eV. The shifts of metal–metal bonds in GaSe and InSe had the right sign and were 33% too small, but are too few for a test. No shift at a vacancy or a hydride was checked."], "members": [{"member": "cell 1, site 110, In 21 (5 O and 1 H)", "note": "Its form is of a sort that usually isn't the lowest at this charge.", "r²SCAN": -0.36, "LAK": -0.36, "HSE06": -0.4}, {"member": "cell 1, site 145, In 3 (4 O and 1 H)", "note": "Its form leaves a lasting rearrangement of the film. Its form is of a sort that usually isn't the lowest at this charge.", "r²SCAN": 0.03, "LAK": 0.02, "HSE06": -0.01}, {"member": "cell 4, site 86, In 20 (5 O and 1 H)", "note": "Its form is of a sort that usually isn't the lowest at this charge.", "r²SCAN": -0.12, "LAK": -0.15}, {"member": "cell 5, site 152, In 1 (4 O and 1 H)", "note": "Its form leaves a lasting rearrangement of the film. Its form is of a sort that usually isn't the lowest at this charge.", "r²SCAN": -0.26, "LAK": -0.23, "HSE06": -0.3}, {"member": "cell 6, site 106, In 9 (5 O and 1 H)", "note": "Its form is of a sort that usually isn't the lowest at this charge.", "HSE06": -0.24}, {"member": "cell 7, site 120, In 5 (4 O and 1 H)", "note": "Its form is of a sort that usually isn't the lowest at this charge.", "r²SCAN": -0.68, "LAK": -0.72, "HSE06": -0.73}, {"member": "cell 8, site 127, In 13 (5 O and 1 H)", "note": "Its form is of a sort that usually isn't the lowest at this charge.", "r²SCAN": -0.3, "LAK": -0.28, "HSE06": -0.33}, {"member": "cell 8, site 85, In 16 (4 O and 1 H)", "note": "Its form is of a sort that usually isn't the lowest at this charge.", "r²SCAN": 0.0, "LAK": 0.0, "HSE06": 0.0}, {"member": "cell 8, site 88, In 9 (4 O and 1 H)", "note": "Its form is of a sort that usually isn't the lowest at this charge.", "r²SCAN": -0.09, "LAK": -0.1, "HSE06": -0.09}]}, {"quantity": "the O 1s shift of the most changed O within 4 Å at charge −1, with the hole, in eV", "methods_and_checks": ["Plane-wave PAW DFT in VASP 6.6.1, with the potentials In_d, Ga_d_GW, Zn, O and H, at 450 eV, in a periodic amorphous cell of about 72 metal atoms, made self-consistent at the one k-point (¼, ¼, ¼). Each run begins with a rough one in PBEsol, which in a charged cell gives a BRMIX warning, as it starts from neutral atoms. Every run is a single point at a structure that r²SCAN relaxed in our DFT code, in a cell that a learned potential had quenched. A defect's structure is a minimum from a search about one site. It needn't be the lowest there, nor its charge the stable one. The cell has one defect for about 100 O, and a uniform background cancels any charge. Its O are matched to the perfect film's by the least movement, which also names any vacant site, and a distance from the defect is from the nearest of that site and its H. r²SCAN and LAK are meta-GGAs, and HSE06 is a screened hybrid. A shift is a core electron's binding energy, as XPS sees it, less its element's mean in the perfect cell. An initial-state shift has no hole, and is that of the depth of r²SCAN's 1s level, for the metals too. A shift with the hole comes from the cost in total energy of taking an electron from one atom's O 1s, In 3d, Ga 2p or Zn 2p shell and out of the cell, while the valence electrons relax, without spin, and the atoms and the other core electrons are held. That cost less the 1s level's depth is set against its mean over eight O, or two atoms of that metal, drawn at random from the perfect cell, and the difference is added to the initial-state shift. A defect's cell is aligned with the perfect one on the levels of the half of the atoms that lie furthest from the defect. The atoms described are any hydroxyl's O, the nearest metal to any H on metal and, where electrons are trapped, the nearby metal or pair of metals whose spheres gain most s electrons in r²SCAN. Beside an H, those must also match the metals that hold the electrons in our DFT code. If that leaves no O or no metal, the most changed one is added, which is that within 4 Å whose 1s level the defect moves most, up or down. In, Ga and Zn count as bonded to O within 2.65, 2.35 and 2.5 Å, and to H within 2.45, 2.2 and 2.25, and H to O within 1.3. An initial-state shift can have the wrong sign beside a defect: in our first 450 or so defects, r²SCAN's hole added 0.4 to 1.0 eV at a hydroxyl, and took 0.3 to 1.0 eV from a metal with trapped electrons, 0.2 ± 0.1 from a hydride's metal and 0.1 ± 0.2 from an O beside a vacancy. Beside a charged defect that was alone, with no free carriers, the shifts would be roughly 0.2 eV higher for each positive charge and lower for each negative one, which can be 100% of them, and that isn't added. The few drawn atoms leave the zero of the shifts with a hole unsure by about 0.04 eV, or 8% of a shift of 0.5 eV. In five defects' cells, a cutoff of 600 eV or four k-points moved r²SCAN's shifts by at most 0.01 eV, or 2% of their mean size. Between gases, such shifts were within about 5% of those of PySCF with all electrons, though each metal had only two or three gases. No larger cell was tried, and no second code has repeated a film. Against hydroxyls' measured O 1s shifts in eight crystalline hydroxides and oxyhydroxides, r²SCAN's were 14% (0.16 eV) off on average, mostly too small, which passes our bar of 25%. LAK's and HSE06's were 12% off. In amorphous InGaZnO₄, ZnGa₂O₄ and ZnAl₂O₄, seven separations of O 1s from a metal's line, less the same in that metal's own oxide, were 92% (0.23 eV) off in r²SCAN, which misses that bar, though the sources themselves scatter by 0.1 to 0.3 eV. The shifts of metal–metal bonds in GaSe and InSe had the right sign and were 33% too small, but are too few for a test. No shift at a vacancy or a hydride was checked."], "members": [{"member": "cell 1, site 110, O 73 (In2GaZn)", "note": "Its form is of a sort that usually isn't the lowest at this charge.", "r²SCAN": -0.1, "LAK": -0.1, "HSE06": -0.1}, {"member": "cell 1, site 111, O 97 (Ga2Zn)", "note": "Its form leaves a lasting rearrangement of the film. Its form is of a sort that usually isn't the lowest at this charge.", "r²SCAN": -0.09, "LAK": -0.07, "HSE06": -0.11}, {"member": "cell 1, site 145, O 80 (InZn2)", "note": "Its form leaves a lasting rearrangement of the film. Its form is of a sort that usually isn't the lowest at this charge.", "LAK": -0.9}, {"member": "cell 1, site 158, O 164 (In2GaZn)", "note": "Its form is of a sort that usually isn't the lowest at this charge.", "r²SCAN": 0.01, "LAK": 0.03, "HSE06": 0.0}, {"member": "cell 2, site 116, O 88 (InGaZn2)", "note": "Its form is of a sort that usually isn't the lowest at this charge.", "r²SCAN": -0.52, "LAK": -0.55, "HSE06": -0.56}, {"note": "Its form is of a sort that usually isn't the lowest at this charge.", "r²SCAN": -0.52, "LAK": -0.57, "HSE06": -0.55}, {"member": "cell 2, site 166, O 86 (Ga2Zn2)", "note": "Its form is of a sort that usually isn't the lowest at this charge.", "r²SCAN": -0.3, "LAK": -0.33, "HSE06": -0.33}, {"member": "cell 2, site 81, O 124 (In2Zn)", "note": "Its form is of a sort that usually isn't the lowest at this charge.", "r²SCAN": -0.8, "LAK": -0.79, "HSE06": -0.84}, {"member": "cell 3, site 116, O 97 (GaZn2)", "note": "Its form is of a sort that usually isn't the lowest at this charge.", "r²SCAN": -0.17, "LAK": -0.18, "HSE06": -0.21}, {"member": "cell 3, site 129, O 160 (GaZn3)", "note": "Its form is of a sort that usually isn't the lowest at this charge.", "LAK": 0.17, "HSE06": 0.16}, {"member": "cell 3, site 93, O 136 (In3Zn)", "note": "Its form is of a sort that usually isn't the lowest at this charge.", "r²SCAN": -0.83, "LAK": -0.85, "HSE06": -0.84}, {"member": "cell 4, site 114, O 78 (GaZn3)", "note": "Its form is of a sort that usually isn't the lowest at this charge.", "LAK": -0.43, "HSE06": -0.45}, {"member": "cell 4, site 130, O 97 (GaZn2)", "note": "Its form is of a sort that usually isn't the lowest at this charge.", "r²SCAN": -0.63, "HSE06": -0.68}, {"member": "cell 4, site 141, O 98 (Zn4)", "note": "Its form leaves a lasting rearrangement of the film. Its form is of a sort that usually isn't the lowest at this charge.", "r²SCAN": -0.48, "LAK": -0.54, "HSE06": -0.54}, {"note": "Its form is of a sort that usually isn't the lowest at this charge.", "r²SCAN": -0.08, "LAK": -0.08, "HSE06": -0.1}, {"member": "cell 5, site 101, O 101 (In2Ga)", "note": "Its form leaves a lasting rearrangement of the film. Its form lies over another that a wider search found at its site. Its form is of a sort that usually isn't the lowest at this charge.", "r²SCAN": -0.29, "LAK": -0.27, "HSE06": -0.28}, {"member": "cell 5, site 101, from a later search, O 94 (Ga2)", "note": "Its form leaves a lasting rearrangement of the film. Its form is of a sort that usually isn't the lowest at this charge.", "r²SCAN": -0.85, "LAK": -0.84, "HSE06": -0.87}, {"member": "cell 5, site 152, O 126 (In2Ga)", "note": "Its form leaves a lasting rearrangement of the film. Its form is of a sort that usually isn't the lowest at this charge.", "r²SCAN": -0.63, "LAK": -0.6, "HSE06": -0.65}, {"member": "cell 5, site 166, O 166 (GaZn2)", "note": "Its form is of a sort that usually isn't the lowest at this charge.", "r²SCAN": -0.38, "LAK": -0.37, "HSE06": -0.41}, {"member": "cell 5, site 99, O 93 (InGa2)", "note": "Its form is of a sort that usually isn't the lowest at this charge.", "LAK": -0.17, "HSE06": -0.18}, {"member": "cell 6, site 106, O 106 (In2Ga)", "note": "Its form is of a sort that usually isn't the lowest at this charge.", "HSE06": -0.65}, {"member": "cell 6, site 156, O 156 (In4Zn)", "note": "Its form is of a sort that usually isn't the lowest at this charge.", "r²SCAN": -1.1, "LAK": -1.12, "HSE06": -1.09}, {"member": "cell 6, site 164, O 113 (InZn3)", "note": "Its form is of a sort that usually isn't the lowest at this charge.", "r²SCAN": -0.63, "HSE06": -0.66}, {"member": "cell 6, site 78, O 139 (InGaZn)", "note": "Its form leaves a lasting rearrangement of the film. Its form is of a sort that usually isn't the lowest at this charge.", "r²SCAN": -0.04, "LAK": -0.03, "HSE06": -0.04}, {"member": "cell 7, site 120, O 93 (Ga2Zn)", "note": "Its form is of a sort that usually isn't the lowest at this charge.", "r²SCAN": 0.02, "LAK": 0.01, "HSE06": -0.01}, {"member": "cell 7, site 136, O 128 (InGaZn)", "note": "Its form is of a sort that usually isn't the lowest at this charge.", "r²SCAN": -0.5, "LAK": -0.49, "HSE06": -0.53}, {"note": "Its form is of a sort that usually isn't the lowest at this charge.", "r²SCAN": -0.29, "LAK": -0.33, "HSE06": -0.3}, {"member": "cell 7, site 152, O 91 (In2GaZn)", "note": "Its form is of a sort that usually isn't the lowest at this charge.", "r²SCAN": -0.05, "LAK": -0.07, "HSE06": -0.06}, {"member": "cell 8, site 127, O 148 (In3Zn)", "note": "Its form is of a sort that usually isn't the lowest at this charge.", "r²SCAN": -0.74, "LAK": -0.76, "HSE06": -0.77}, {"member": "cell 8, site 142, O 108 (In3Ga)", "note": "Its form leaves a lasting rearrangement of the film. Its form is of a sort that usually isn't the lowest at this charge.", "HSE06": -0.18}, {"member": "cell 8, site 85, O 164 (In2Ga)", "note": "Its form is of a sort that usually isn't the lowest at this charge.", "r²SCAN": -0.4, "LAK": -0.4, "HSE06": -0.41}, {"member": "cell 8, site 88, O 145 (In3)", "note": "Its form is of a sort that usually isn't the lowest at this charge.", "r²SCAN": -0.94, "LAK": -0.97, "HSE06": -0.96}]}, {"quantity": "the O 1s shift of a hydroxyl's O at charge −1 (with two electrons trapped on metals), with the hole, in eV", "methods_and_checks": ["Plane-wave PAW DFT in VASP 6.6.1, with the potentials In_d, Ga_d_GW, Zn, O and H, at 450 eV, in a periodic amorphous cell of about 72 metal atoms, made self-consistent at the one k-point (¼, ¼, ¼). Each run begins with a rough one in PBEsol, which in a charged cell gives a BRMIX warning, as it starts from neutral atoms. Every run is a single point at a structure that r²SCAN relaxed in our DFT code, in a cell that a learned potential had quenched. A defect's structure is a minimum from a search about one site. It needn't be the lowest there, nor its charge the stable one. The cell has one defect for about 100 O, and a uniform background cancels any charge. Its O are matched to the perfect film's by the least movement, which also names any vacant site, and a distance from the defect is from the nearest of that site and its H. r²SCAN and LAK are meta-GGAs, and HSE06 is a screened hybrid. A shift is a core electron's binding energy, as XPS sees it, less its element's mean in the perfect cell. An initial-state shift has no hole, and is that of the depth of r²SCAN's 1s level, for the metals too. A shift with the hole comes from the cost in total energy of taking an electron from one atom's O 1s, In 3d, Ga 2p or Zn 2p shell and out of the cell, while the valence electrons relax, without spin, and the atoms and the other core electrons are held. That cost less the 1s level's depth is set against its mean over eight O, or two atoms of that metal, drawn at random from the perfect cell, and the difference is added to the initial-state shift. A defect's cell is aligned with the perfect one on the levels of the half of the atoms that lie furthest from the defect. The atoms described are any hydroxyl's O, the nearest metal to any H on metal and, where electrons are trapped, the nearby metal or pair of metals whose spheres gain most s electrons in r²SCAN. Beside an H, those must also match the metals that hold the electrons in our DFT code. If that leaves no O or no metal, the most changed one is added, which is that within 4 Å whose 1s level the defect moves most, up or down. In, Ga and Zn count as bonded to O within 2.65, 2.35 and 2.5 Å, and to H within 2.45, 2.2 and 2.25, and H to O within 1.3. An initial-state shift can have the wrong sign beside a defect: in our first 450 or so defects, r²SCAN's hole added 0.4 to 1.0 eV at a hydroxyl, and took 0.3 to 1.0 eV from a metal with trapped electrons, 0.2 ± 0.1 from a hydride's metal and 0.1 ± 0.2 from an O beside a vacancy. Beside a charged defect that was alone, with no free carriers, the shifts would be roughly 0.2 eV higher for each positive charge and lower for each negative one, which can be 100% of them, and that isn't added. The few drawn atoms leave the zero of the shifts with a hole unsure by about 0.04 eV, or 8% of a shift of 0.5 eV. In five defects' cells, a cutoff of 600 eV or four k-points moved r²SCAN's shifts by at most 0.01 eV, or 2% of their mean size. Between gases, such shifts were within about 5% of those of PySCF with all electrons, though each metal had only two or three gases. No larger cell was tried, and no second code has repeated a film. Against hydroxyls' measured O 1s shifts in eight crystalline hydroxides and oxyhydroxides, r²SCAN's were 14% (0.16 eV) off on average, mostly too small, which passes our bar of 25%. LAK's and HSE06's were 12% off. In amorphous InGaZnO₄, ZnGa₂O₄ and ZnAl₂O₄, seven separations of O 1s from a metal's line, less the same in that metal's own oxide, were 92% (0.23 eV) off in r²SCAN, which misses that bar, though the sources themselves scatter by 0.1 to 0.3 eV. The shifts of metal–metal bonds in GaSe and InSe had the right sign and were 33% too small, but are too few for a test. No shift at a vacancy or a hydride was checked."], "members": [{"member": "cell 1, site 110, O 88 (Zn3)", "note": "Its form is shallow in r²SCAN, and may ionise in a larger cell. Its form leaves a lasting rearrangement of the film. Its form is of a sort that in HSE06 is almost never as stable as charge +1, except in Ga-rich films with no In.", "r²SCAN": 2.42, "LAK": 2.55, "HSE06": 2.47}, {"note": "Its form leaves a lasting rearrangement of the film. Its form is of a sort that in HSE06 is almost never as stable as charge +1, except in Ga-rich films with no In.", "r²SCAN": 2.11, "LAK": 2.26, "HSE06": 2.13}, {"member": "cell 1, site 145, O 91 (InGaZn)", "note": "Its form leaves a lasting rearrangement of the film. Its form is of a sort that in HSE06 is almost never as stable as charge +1, except in Ga-rich films with no In. Its form relaxes to another structure in HSE06.", "r²SCAN": 2.2, "LAK": 2.32, "HSE06": 2.23}, {"member": "cell 1, site 158, O 125 (In2)", "note": "Its form is of a sort that in HSE06 is almost never as stable as charge +1, except in Ga-rich films with no In.", "r²SCAN": 0.38, "LAK": 0.47, "HSE06": 0.37}, {"member": "cell 2, site 116, O 100 (InZn2)", "note": "Its form is of a sort that in HSE06 is almost never as stable as charge +1, except in Ga-rich films with no In.", "LAK": 0.47, "HSE06": 0.36}, {"note": "Its form is shallow in r²SCAN, and may ionise in a larger cell. Its form is of a sort that in HSE06 is almost never as stable as charge +1, except in Ga-rich films with no In.", "r²SCAN": 1.47, "LAK": 1.6, "HSE06": 1.48}, {"member": "cell 2, site 166, O 104 (InZn)", "note": "Its form leaves a lasting rearrangement of the film. Its form is of a sort that in HSE06 is almost never as stable as charge +1, except in Ga-rich films with no In.", "r²SCAN": 0.99, "LAK": 1.1, "HSE06": 1.0}, {"member": "cell 2, site 81, O 82 (InZn)", "note": "Its form is shallow in r²SCAN, and may ionise in a larger cell. Its form is of a sort that in HSE06 is almost never as stable as charge +1, except in Ga-rich films with no In.", "r²SCAN": 0.18, "LAK": 0.26, "HSE06": 0.12}, {"member": "cell 3, site 116, O 132 (Zn3)", "note": "Its form is shallow in r²SCAN, and may ionise in a larger cell. Its form leaves a lasting rearrangement of the film. Its form is of a sort that in HSE06 is almost never as stable as charge +1, except in Ga-rich films with no In.", "r²SCAN": 0.83, "LAK": 0.88, "HSE06": 0.78}, {"member": "cell 3, site 129, O 115 (GaZn)", "note": "Its form is shallow in r²SCAN, and may ionise in a larger cell. Its form leaves a lasting rearrangement of the film. Its form is of a sort that in HSE06 is almost never as stable as charge +1, except in Ga-rich films with no In.", "r²SCAN": 0.81, "HSE06": 0.77}, {"member": "cell 3, site 84, O 161 (GaZn)", "note": "Its form leaves a lasting rearrangement of the film. Its form is of a sort that in HSE06 is almost never as stable as charge +1, except in Ga-rich films with no In.", "r²SCAN": 1.21, "LAK": 1.35, "HSE06": 1.2}, {"member": "cell 3, site 93, O 93 (Zn2)", "note": "Its form is shallow in r²SCAN, and may ionise in a larger cell. Its form leaves a lasting rearrangement of the film. Its form is of a sort that in HSE06 is almost never as stable as charge +1, except in Ga-rich films with no In.", "r²SCAN": 0.43, "LAK": 0.47, "HSE06": 0.37}, {"member": "cell 4, site 114, O 104 (GaZn)", "note": "Its form leaves a lasting rearrangement of the film. Its form is of a sort that in HSE06 is almost never as stable as charge +1, except in Ga-rich films with no In.", "LAK": 1.59, "HSE06": 1.47}, {"member": "cell 4, site 130, O 79 (InGa)", "note": "Its form is shallow in r²SCAN, and may ionise in a larger cell. Its form leaves a lasting rearrangement of the film. Its form is of a sort that in HSE06 is almost never as stable as charge +1, except in Ga-rich films with no In.", "r²SCAN": 0.87, "LAK": 1.01}, {"member": "cell 4, site 141, O 106 (InGa)", "note": "Its form is shallow in r²SCAN, and may ionise in a larger cell. Its form leaves a lasting rearrangement of the film. Its form lies over another that a wider search found at its site. Its form is of a sort that in HSE06 is almost never as stable as charge +1, except in Ga-rich films with no In.", "r²SCAN": 1.25, "HSE06": 1.24}, {"member": "cell 4, site 86, O 167 (InGa)", "note": "Its form is of a sort that in HSE06 is almost never as stable as charge +1, except in Ga-rich films with no In.", "r²SCAN": 2.04, "LAK": 2.23, "HSE06": 2.09}, {"member": "cell 5, site 101, O 101 (InGa)", "note": "Its form leaves a lasting rearrangement of the film. Its form lies over another that a wider search found at its site. Its form is of a sort that in HSE06 is almost never as stable as charge +1, except in Ga-rich films with no In.", "r²SCAN": 1.02, "LAK": 1.14, "HSE06": 1.05}, {"member": "cell 5, site 152, O 152 (InGaZn)", "note": "Its form leaves a lasting rearrangement of the film. Its form lies over another that a wider search found at its site. Its form is of a sort that in HSE06 is almost never as stable as charge +1, except in Ga-rich films with no In.", "r²SCAN": 0.99, "LAK": 1.09, "HSE06": 0.98}, {"member": "cell 5, site 166, O 141 (InZn2)", "note": "Its form leaves a lasting rearrangement of the film. Its form is of a sort that in HSE06 is almost never as stable as charge +1, except in Ga-rich films with no In.", "r²SCAN": 0.58, "LAK": 0.65, "HSE06": 0.55}, {"member": "cell 5, site 99, O 93 (InGaZn)", "note": "Its form leaves a lasting rearrangement of the film. Its form is of a sort that in HSE06 is almost never as stable as charge +1, except in Ga-rich films with no In.", "r²SCAN": 1.8, "LAK": 1.94, "HSE06": 1.83}, {"member": "cell 6, site 106, O 135 (In3)", "note": "Its form leaves a lasting rearrangement of the film. Its form is of a sort that in HSE06 is almost never as stable as charge +1, except in Ga-rich films with no In.", "r²SCAN": 0.7, "LAK": 0.85, "HSE06": 0.69}, {"member": "cell 6, site 156, O 73 (InZn)", "note": "Its form is of a sort that in HSE06 is almost never as stable as charge +1, except in Ga-rich films with no In.", "r²SCAN": 0.67, "LAK": 0.8, "HSE06": 0.67}, {"member": "cell 6, site 164, O 89 (In2Ga)", "note": "Its form leaves a lasting rearrangement of the film. Its form is of a sort that in HSE06 is almost never as stable as charge +1, except in Ga-rich films with no In.", "r²SCAN": -0.04, "LAK": 0.11, "HSE06": -0.05}, {"member": "cell 6, site 78, O 155 (Ga2)", "note": "Its form leaves a lasting rearrangement of the film. Its form lies over another that a wider search found at its site. Its form is of a sort that in HSE06 is almost never as stable as charge +1, except in Ga-rich films with no In.", "r²SCAN": 1.92, "LAK": 2.07, "HSE06": 1.95}, {"member": "cell 7, site 120, O 131 (In2)", "note": "Its form is shallow in r²SCAN, and may ionise in a larger cell. Its form is of a sort that in HSE06 is almost never as stable as charge +1, except in Ga-rich films with no In.", "r²SCAN": 0.54, "LAK": 0.71, "HSE06": 0.49}, {"member": "cell 7, site 136, O 131 (In3)", "note": "Its form is of a sort that in HSE06 is almost never as stable as charge +1, except in Ga-rich films with no In.", "r²SCAN": 0.63, "LAK": 0.75, "HSE06": 0.59}, {"note": "Its form is shallow in r²SCAN, and may ionise in a larger cell. Its form is of a sort that in HSE06 is almost never as stable as charge +1, except in Ga-rich films with no In."}, {"member": "cell 7, site 152, O 158 (Zn2)", "note": "Its form is of a sort that in HSE06 is almost never as stable as charge +1, except in Ga-rich films with no In.", "LAK": 0.74, "HSE06": 0.59}, {"member": "cell 8, site 127, O 127 (In3)", "note": "Its form leaves a lasting rearrangement of the film. Its form is of a sort that in HSE06 is almost never as stable as charge +1, except in Ga-rich films with no In. Its form relaxes to another structure in HSE06.", "r²SCAN": 0.54, "LAK": 0.69, "HSE06": 0.53}, {"note": "Its form leaves a lasting rearrangement of the film. Its form is of a sort that in HSE06 is almost never as stable as charge +1, except in Ga-rich films with no In.", "r²SCAN": 0.95, "LAK": 1.05, "HSE06": 0.94}, {"member": "cell 8, site 85, O 154 (GaZn)", "note": "Its form is of a sort that in HSE06 is almost never as stable as charge +1, except in Ga-rich films with no In.", "r²SCAN": 1.11, "LAK": 1.24, "HSE06": 1.1}, {"member": "cell 8, site 88, O 122 (In2)", "note": "Its form leaves a lasting rearrangement of the film. Its form is of a sort that in HSE06 is almost never as stable as charge +1, except in Ga-rich films with no In.", "r²SCAN": 0.48, "LAK": 0.6, "HSE06": 0.48}]}, {"quantity": "the O 1s shift of a hydroxyl's O at charge +1, with the hole, in eV", "methods_and_checks": ["Plane-wave PAW DFT in VASP 6.6.1, with the potentials In_d, Ga_d_GW, Zn, O and H, at 450 eV, in a periodic amorphous cell of about 72 metal atoms, made self-consistent at the one k-point (¼, ¼, ¼). Each run begins with a rough one in PBEsol, which in a charged cell gives a BRMIX warning, as it starts from neutral atoms. Every run is a single point at a structure that r²SCAN relaxed in our DFT code, in a cell that a learned potential had quenched. A defect's structure is a minimum from a search about one site. It needn't be the lowest there, nor its charge the stable one. The cell has one defect for about 100 O, and a uniform background cancels any charge. Its O are matched to the perfect film's by the least movement, which also names any vacant site, and a distance from the defect is from the nearest of that site and its H. r²SCAN and LAK are meta-GGAs, and HSE06 is a screened hybrid. A shift is a core electron's binding energy, as XPS sees it, less its element's mean in the perfect cell. An initial-state shift has no hole, and is that of the depth of r²SCAN's 1s level, for the metals too. A shift with the hole comes from the cost in total energy of taking an electron from one atom's O 1s, In 3d, Ga 2p or Zn 2p shell and out of the cell, while the valence electrons relax, without spin, and the atoms and the other core electrons are held. That cost less the 1s level's depth is set against its mean over eight O, or two atoms of that metal, drawn at random from the perfect cell, and the difference is added to the initial-state shift. A defect's cell is aligned with the perfect one on the levels of the half of the atoms that lie furthest from the defect. The atoms described are any hydroxyl's O, the nearest metal to any H on metal and, where electrons are trapped, the nearby metal or pair of metals whose spheres gain most s electrons in r²SCAN. Beside an H, those must also match the metals that hold the electrons in our DFT code. If that leaves no O or no metal, the most changed one is added, which is that within 4 Å whose 1s level the defect moves most, up or down. In, Ga and Zn count as bonded to O within 2.65, 2.35 and 2.5 Å, and to H within 2.45, 2.2 and 2.25, and H to O within 1.3. An initial-state shift can have the wrong sign beside a defect: in our first 450 or so defects, r²SCAN's hole added 0.4 to 1.0 eV at a hydroxyl, and took 0.3 to 1.0 eV from a metal with trapped electrons, 0.2 ± 0.1 from a hydride's metal and 0.1 ± 0.2 from an O beside a vacancy. Beside a charged defect that was alone, with no free carriers, the shifts would be roughly 0.2 eV higher for each positive charge and lower for each negative one, which can be 100% of them, and that isn't added. The few drawn atoms leave the zero of the shifts with a hole unsure by about 0.04 eV, or 8% of a shift of 0.5 eV. In five defects' cells, a cutoff of 600 eV or four k-points moved r²SCAN's shifts by at most 0.01 eV, or 2% of their mean size. Between gases, such shifts were within about 5% of those of PySCF with all electrons, though each metal had only two or three gases. No larger cell was tried, and no second code has repeated a film. Against hydroxyls' measured O 1s shifts in eight crystalline hydroxides and oxyhydroxides, r²SCAN's were 14% (0.16 eV) off on average, mostly too small, which passes our bar of 25%. LAK's and HSE06's were 12% off. In amorphous InGaZnO₄, ZnGa₂O₄ and ZnAl₂O₄, seven separations of O 1s from a metal's line, less the same in that metal's own oxide, were 92% (0.23 eV) off in r²SCAN, which misses that bar, though the sources themselves scatter by 0.1 to 0.3 eV. The shifts of metal–metal bonds in GaSe and InSe had the right sign and were 33% too small, but are too few for a test. No shift at a vacancy or a hydride was checked."], "members": [{"member": "cell 1, site 110, O 89 (GaZn2)", "r²SCAN": 2.08, "LAK": 2.21, "HSE06": 2.1}, {"member": "cell 1, site 111, O 111 (InGa)", "r²SCAN": 1.75, "LAK": 1.89, "HSE06": 1.78}, {"member": "cell 1, site 145, O 145 (In2Ga)", "note": "Its form leaves a lasting rearrangement of the film.", "r²SCAN": 1.53, "LAK": 1.65, "HSE06": 1.55}, {"member": "cell 1, site 158, O 157 (In2)", "r²SCAN": 1.08, "LAK": 1.2, "HSE06": 1.11}, {"member": "cell 2, site 116, O 148 (Ga2Zn)", "r²SCAN": 1.79, "LAK": 1.9, "HSE06": 1.81}, {"member": "cell 2, site 166, O 121 (InGa)", "r²SCAN": 1.34, "LAK": 1.47, "HSE06": 1.37}, {"member": "cell 2, site 81, O 81 (In2)", "r²SCAN": 0.87, "LAK": 1.0, "HSE06": 0.89}, {"member": "cell 3, site 116, O 116 (GaZn2)", "note": "Its form leaves a lasting rearrangement of the film.", "r²SCAN": 1.85, "LAK": 1.94, "HSE06": 1.89}, {"member": "cell 3, site 129, O 133 (In2Zn)", "note": "Its form leaves a lasting rearrangement of the film.", "r²SCAN": 1.43, "LAK": 1.55, "HSE06": 1.46}, {"member": "cell 3, site 84, O 107 (Ga2)", "note": "Its form leaves a lasting rearrangement of the film.", "r²SCAN": 1.35, "LAK": 1.46, "HSE06": 1.37}, {"member": "cell 3, site 93, O 93 (Zn2)", "note": "Its form leaves a lasting rearrangement of the film.", "LAK": 0.71, "HSE06": 0.58}, {"member": "cell 4, site 114, O 148 (InGaZn)", "note": "Its form leaves a lasting rearrangement of the film. Its form relaxes to another structure in HSE06.", "r²SCAN": 1.45, "LAK": 1.56, "HSE06": 1.47}, {"member": "cell 4, site 130, O 130 (InGaZn)", "note": "Its form lies over another that a wider search found at its site.", "r²SCAN": 1.85, "LAK": 1.98, "HSE06": 1.87}, {"member": "cell 4, site 130, from a later search, O 76 (In2)", "r²SCAN": 1.68, "LAK": 1.85, "HSE06": 1.71}, {"member": "cell 4, site 141, O 142 (In3)", "r²SCAN": 0.99, "LAK": 1.11, "HSE06": 1.0}, {"member": "cell 4, site 86, O 95 (Ga2Zn)", "r²SCAN": 2.11, "LAK": 2.25, "HSE06": 2.14}, {"member": "cell 5, site 101, O 112 (GaZn2)", "note": "Its form lies over another that a wider search found at its site.", "r²SCAN": 1.73, "LAK": 1.87, "HSE06": 1.75}, {"member": "cell 5, site 101, from a later search, O 112 (GaZn2)", "r²SCAN": 1.59, "LAK": 1.69, "HSE06": 1.61}, {"member": "cell 5, site 152, O 140 (In2Zn)", "note": "Its form leaves a lasting rearrangement of the film.", "HSE06": 1.39}, {"member": "cell 5, site 166, O 141 (InZn)", "note": "Its form lies over another that a wider search found at its site.", "r²SCAN": 1.35, "LAK": 1.47, "HSE06": 1.39}, {"member": "cell 5, site 166, from a later search, O 97 (GaZn2)", "LAK": 1.01, "HSE06": 0.9}, {"member": "cell 5, site 99, O 85 (In3)", "r²SCAN": 1.41, "LAK": 1.56, "HSE06": 1.43}, {"member": "cell 6, site 106, O 106 (In2)", "note": "Its form leaves a lasting rearrangement of the film. Its form lies over another that a wider search found at its site.", "LAK": 1.28, "HSE06": 1.21}, {"member": "cell 6, site 106, from a later search, O 98 (In2)", "note": "Its form leaves a lasting rearrangement of the film.", "r²SCAN": 0.89, "LAK": 1.06}, {"member": "cell 6, site 156, O 156 (In2Zn)", "note": "Its form leaves a lasting rearrangement of the film.", "r²SCAN": 1.05, "LAK": 1.22, "HSE06": 1.07}, {"r²SCAN": 1.27, "LAK": 1.39, "HSE06": 1.3}, {"member": "cell 6, site 78, O 86 (InGa)", "r²SCAN": 1.64, "LAK": 1.78, "HSE06": 1.71}, {"member": "cell 7, site 120, O 150 (InZn2)", "r²SCAN": 1.62, "LAK": 1.74, "HSE06": 1.61}, {"member": "cell 7, site 136, O 128 (InGa)", "r²SCAN": 2.01, "LAK": 2.15, "HSE06": 2.08}, {"member": "cell 7, site 152, O 145 (In2)", "r²SCAN": 1.95, "LAK": 2.09, "HSE06": 1.99}, {"member": "cell 8, site 127, O 82 (In3)", "note": "Its form leaves a lasting rearrangement of the film.", "r²SCAN": 1.41, "LAK": 1.57, "HSE06": 1.44}, {"member": "cell 8, site 142, O 97 (InZn2)", "r²SCAN": 1.7, "LAK": 1.81, "HSE06": 1.72}, {"member": "cell 8, site 85, O 85 (In2Zn)", "note": "Its form lies over another that a wider search found at its site.", "r²SCAN": 1.77, "LAK": 1.92, "HSE06": 1.81}, {"member": "cell 8, site 85, from a later search, O 154 (GaZn)", "r²SCAN": 1.26, "LAK": 1.4, "HSE06": 1.27}, {"member": "cell 8, site 88, O 86 (GaZn2)", "r²SCAN": 2.53, "LAK": 2.65, "HSE06": 2.59}]}, {"quantity": "the Zn 2p shift of the most changed metal within 4 Å at charge +1, with the hole, in eV", "methods_and_checks": ["Plane-wave PAW DFT in VASP 6.6.1, with the potentials In_d, Ga_d_GW, Zn, O and H, at 450 eV, in a periodic amorphous cell of about 72 metal atoms, made self-consistent at the one k-point (¼, ¼, ¼). Each run begins with a rough one in PBEsol, which in a charged cell gives a BRMIX warning, as it starts from neutral atoms. Every run is a single point at a structure that r²SCAN relaxed in our DFT code, in a cell that a learned potential had quenched. A defect's structure is a minimum from a search about one site. It needn't be the lowest there, nor its charge the stable one. The cell has one defect for about 100 O, and a uniform background cancels any charge. Its O are matched to the perfect film's by the least movement, which also names any vacant site, and a distance from the defect is from the nearest of that site and its H. r²SCAN and LAK are meta-GGAs, and HSE06 is a screened hybrid. A shift is a core electron's binding energy, as XPS sees it, less its element's mean in the perfect cell. An initial-state shift has no hole, and is that of the depth of r²SCAN's 1s level, for the metals too. A shift with the hole comes from the cost in total energy of taking an electron from one atom's O 1s, In 3d, Ga 2p or Zn 2p shell and out of the cell, while the valence electrons relax, without spin, and the atoms and the other core electrons are held. That cost less the 1s level's depth is set against its mean over eight O, or two atoms of that metal, drawn at random from the perfect cell, and the difference is added to the initial-state shift. A defect's cell is aligned with the perfect one on the levels of the half of the atoms that lie furthest from the defect. The atoms described are any hydroxyl's O, the nearest metal to any H on metal and, where electrons are trapped, the nearby metal or pair of metals whose spheres gain most s electrons in r²SCAN. Beside an H, those must also match the metals that hold the electrons in our DFT code. If that leaves no O or no metal, the most changed one is added, which is that within 4 Å whose 1s level the defect moves most, up or down. In, Ga and Zn count as bonded to O within 2.65, 2.35 and 2.5 Å, and to H within 2.45, 2.2 and 2.25, and H to O within 1.3. An initial-state shift can have the wrong sign beside a defect: in our first 450 or so defects, r²SCAN's hole added 0.4 to 1.0 eV at a hydroxyl, and took 0.3 to 1.0 eV from a metal with trapped electrons, 0.2 ± 0.1 from a hydride's metal and 0.1 ± 0.2 from an O beside a vacancy. Beside a charged defect that was alone, with no free carriers, the shifts would be roughly 0.2 eV higher for each positive charge and lower for each negative one, which can be 100% of them, and that isn't added. The few drawn atoms leave the zero of the shifts with a hole unsure by about 0.04 eV, or 8% of a shift of 0.5 eV. In five defects' cells, a cutoff of 600 eV or four k-points moved r²SCAN's shifts by at most 0.01 eV, or 2% of their mean size. Between gases, such shifts were within about 5% of those of PySCF with all electrons, though each metal had only two or three gases. No larger cell was tried, and no second code has repeated a film. Against hydroxyls' measured O 1s shifts in eight crystalline hydroxides and oxyhydroxides, r²SCAN's were 14% (0.16 eV) off on average, mostly too small, which passes our bar of 25%. LAK's and HSE06's were 12% off. In amorphous InGaZnO₄, ZnGa₂O₄ and ZnAl₂O₄, seven separations of O 1s from a metal's line, less the same in that metal's own oxide, were 92% (0.23 eV) off in r²SCAN, which misses that bar, though the sources themselves scatter by 0.1 to 0.3 eV. The shifts of metal–metal bonds in GaSe and InSe had the right sign and were 33% too small, but are too few for a test. No shift at a vacancy or a hydride was checked."], "members": [{"member": "cell 1, site 110, Zn 49 (4 O)", "r²SCAN": 0.44, "LAK": 0.45, "HSE06": 0.47}, {"member": "cell 3, site 93, Zn 59 (4 O)", "note": "Its form leaves a lasting rearrangement of the film.", "r²SCAN": 0.13}, {"member": "cell 4, site 114, Zn 66 (4 O)", "note": "Its form leaves a lasting rearrangement of the film. Its form relaxes to another structure in HSE06.", "r²SCAN": 0.52, "LAK": 0.54, "HSE06": 0.53}, {"member": "cell 5, site 101, Zn 62 (4 O)", "note": "Its form lies over another that a wider search found at its site.", "r²SCAN": 0.28, "LAK": 0.27, "HSE06": 0.29}, {"member": "cell 5, site 101, from a later search, Zn 62 (4 O)", "r²SCAN": 0.42, "LAK": 0.41, "HSE06": 0.44}, {"member": "cell 5, site 166, Zn 69 (4 O)", "note": "Its form lies over another that a wider search found at its site.", "LAK": 0.67, "HSE06": 0.68}, {"member": "cell 6, site 156, Zn 58 (4 O)", "note": "Its form leaves a lasting rearrangement of the film.", "r²SCAN": -0.25, "LAK": -0.29, "HSE06": -0.26}, {"member": "cell 7, site 120, Zn 52 (5 O)", "LAK": 0.24, "HSE06": 0.18}, {"member": "cell 7, site 136, Zn 66 (3 O)", "r²SCAN": 0.46, "LAK": 0.43, "HSE06": 0.49}, {"LAK": 0.4, "HSE06": 0.4}, {"member": "cell 8, site 142, Zn 58 (4 O)", "r²SCAN": 0.04, "LAK": 0.03, "HSE06": 0.09}, {"member": "cell 8, site 85, Zn 57 (4 O)", "note": "Its form lies over another that a wider search found at its site.", "r²SCAN": 0.41, "LAK": 0.41, "HSE06": 0.46}, {"member": "cell 8, site 85, from a later search, Zn 57 (4 O)", "r²SCAN": 0.53, "LAK": 0.55, "HSE06": 0.59}]}, {"quantity": "the Ga 2p shift of the most changed metal within 4 Å at charge +1, with the hole, in eV", "methods_and_checks": ["Plane-wave PAW DFT in VASP 6.6.1, with the potentials In_d, Ga_d_GW, Zn, O and H, at 450 eV, in a periodic amorphous cell of about 72 metal atoms, made self-consistent at the one k-point (¼, ¼, ¼). Each run begins with a rough one in PBEsol, which in a charged cell gives a BRMIX warning, as it starts from neutral atoms. Every run is a single point at a structure that r²SCAN relaxed in our DFT code, in a cell that a learned potential had quenched. A defect's structure is a minimum from a search about one site. It needn't be the lowest there, nor its charge the stable one. The cell has one defect for about 100 O, and a uniform background cancels any charge. Its O are matched to the perfect film's by the least movement, which also names any vacant site, and a distance from the defect is from the nearest of that site and its H. r²SCAN and LAK are meta-GGAs, and HSE06 is a screened hybrid. A shift is a core electron's binding energy, as XPS sees it, less its element's mean in the perfect cell. An initial-state shift has no hole, and is that of the depth of r²SCAN's 1s level, for the metals too. A shift with the hole comes from the cost in total energy of taking an electron from one atom's O 1s, In 3d, Ga 2p or Zn 2p shell and out of the cell, while the valence electrons relax, without spin, and the atoms and the other core electrons are held. That cost less the 1s level's depth is set against its mean over eight O, or two atoms of that metal, drawn at random from the perfect cell, and the difference is added to the initial-state shift. A defect's cell is aligned with the perfect one on the levels of the half of the atoms that lie furthest from the defect. The atoms described are any hydroxyl's O, the nearest metal to any H on metal and, where electrons are trapped, the nearby metal or pair of metals whose spheres gain most s electrons in r²SCAN. Beside an H, those must also match the metals that hold the electrons in our DFT code. If that leaves no O or no metal, the most changed one is added, which is that within 4 Å whose 1s level the defect moves most, up or down. In, Ga and Zn count as bonded to O within 2.65, 2.35 and 2.5 Å, and to H within 2.45, 2.2 and 2.25, and H to O within 1.3. An initial-state shift can have the wrong sign beside a defect: in our first 450 or so defects, r²SCAN's hole added 0.4 to 1.0 eV at a hydroxyl, and took 0.3 to 1.0 eV from a metal with trapped electrons, 0.2 ± 0.1 from a hydride's metal and 0.1 ± 0.2 from an O beside a vacancy. Beside a charged defect that was alone, with no free carriers, the shifts would be roughly 0.2 eV higher for each positive charge and lower for each negative one, which can be 100% of them, and that isn't added. The few drawn atoms leave the zero of the shifts with a hole unsure by about 0.04 eV, or 8% of a shift of 0.5 eV. In five defects' cells, a cutoff of 600 eV or four k-points moved r²SCAN's shifts by at most 0.01 eV, or 2% of their mean size. Between gases, such shifts were within about 5% of those of PySCF with all electrons, though each metal had only two or three gases. No larger cell was tried, and no second code has repeated a film. Against hydroxyls' measured O 1s shifts in eight crystalline hydroxides and oxyhydroxides, r²SCAN's were 14% (0.16 eV) off on average, mostly too small, which passes our bar of 25%. LAK's and HSE06's were 12% off. In amorphous InGaZnO₄, ZnGa₂O₄ and ZnAl₂O₄, seven separations of O 1s from a metal's line, less the same in that metal's own oxide, were 92% (0.23 eV) off in r²SCAN, which misses that bar, though the sources themselves scatter by 0.1 to 0.3 eV. The shifts of metal–metal bonds in GaSe and InSe had the right sign and were 33% too small, but are too few for a test. No shift at a vacancy or a hydride was checked."], "members": [{"member": "cell 1, site 111, Ga 35 (4 O)", "r²SCAN": 0.29, "LAK": 0.33, "HSE06": 0.32}, {"member": "cell 1, site 145, Ga 44 (4 O)", "note": "Its form leaves a lasting rearrangement of the film.", "r²SCAN": -0.13, "LAK": -0.1, "HSE06": -0.11}, {"member": "cell 2, site 116, Ga 44 (5 O)", "r²SCAN": -0.07, "LAK": -0.08, "HSE06": -0.07}, {"LAK": 0.6}, {"member": "cell 2, site 166, Ga 43 (4 O)", "r²SCAN": 0.24, "LAK": 0.24, "HSE06": 0.24}, {"member": "cell 3, site 116, Ga 45 (4 O)", "note": "Its form leaves a lasting rearrangement of the film.", "r²SCAN": -0.06, "LAK": -0.09, "HSE06": -0.04}, {"member": "cell 4, site 130, Ga 30 (4 O)", "note": "Its form lies over another that a wider search found at its site.", "r²SCAN": 0.72, "LAK": 0.72, "HSE06": 0.75}, {"member": "cell 4, site 86, Ga 45 (5 O)", "r²SCAN": 0.22, "LAK": 0.23, "HSE06": 0.24}, {"member": "cell 5, site 166, from a later search, Ga 36 (5 O)", "r²SCAN": 0.12, "LAK": 0.17, "HSE06": 0.12}, {"member": "cell 6, site 106, from a later search, Ga 36 (4 O)", "note": "Its form leaves a lasting rearrangement of the film.", "r²SCAN": 0.09, "LAK": 0.07, "HSE06": 0.09}, {"member": "cell 6, site 78, Ga 26 (4 O)", "LAK": 0.41}, {"member": "cell 8, site 88, Ga 47 (4 O)", "r²SCAN": 0.45, "LAK": 0.46, "HSE06": 0.46}]}, {"quantity": "the Ga 2p shift of the nearest metal to an H on metal at charge −1, with the hole, in eV", "methods_and_checks": ["Plane-wave PAW DFT in VASP 6.6.1, with the potentials In_d, Ga_d_GW, Zn, O and H, at 450 eV, in a periodic amorphous cell of about 72 metal atoms, made self-consistent at the one k-point (¼, ¼, ¼). Each run begins with a rough one in PBEsol, which in a charged cell gives a BRMIX warning, as it starts from neutral atoms. Every run is a single point at a structure that r²SCAN relaxed in our DFT code, in a cell that a learned potential had quenched. A defect's structure is a minimum from a search about one site. It needn't be the lowest there, nor its charge the stable one. The cell has one defect for about 100 O, and a uniform background cancels any charge. Its O are matched to the perfect film's by the least movement, which also names any vacant site, and a distance from the defect is from the nearest of that site and its H. r²SCAN and LAK are meta-GGAs, and HSE06 is a screened hybrid. A shift is a core electron's binding energy, as XPS sees it, less its element's mean in the perfect cell. An initial-state shift has no hole, and is that of the depth of r²SCAN's 1s level, for the metals too. A shift with the hole comes from the cost in total energy of taking an electron from one atom's O 1s, In 3d, Ga 2p or Zn 2p shell and out of the cell, while the valence electrons relax, without spin, and the atoms and the other core electrons are held. That cost less the 1s level's depth is set against its mean over eight O, or two atoms of that metal, drawn at random from the perfect cell, and the difference is added to the initial-state shift. A defect's cell is aligned with the perfect one on the levels of the half of the atoms that lie furthest from the defect. The atoms described are any hydroxyl's O, the nearest metal to any H on metal and, where electrons are trapped, the nearby metal or pair of metals whose spheres gain most s electrons in r²SCAN. Beside an H, those must also match the metals that hold the electrons in our DFT code. If that leaves no O or no metal, the most changed one is added, which is that within 4 Å whose 1s level the defect moves most, up or down. In, Ga and Zn count as bonded to O within 2.65, 2.35 and 2.5 Å, and to H within 2.45, 2.2 and 2.25, and H to O within 1.3. An initial-state shift can have the wrong sign beside a defect: in our first 450 or so defects, r²SCAN's hole added 0.4 to 1.0 eV at a hydroxyl, and took 0.3 to 1.0 eV from a metal with trapped electrons, 0.2 ± 0.1 from a hydride's metal and 0.1 ± 0.2 from an O beside a vacancy. Beside a charged defect that was alone, with no free carriers, the shifts would be roughly 0.2 eV higher for each positive charge and lower for each negative one, which can be 100% of them, and that isn't added. The few drawn atoms leave the zero of the shifts with a hole unsure by about 0.04 eV, or 8% of a shift of 0.5 eV. In five defects' cells, a cutoff of 600 eV or four k-points moved r²SCAN's shifts by at most 0.01 eV, or 2% of their mean size. Between gases, such shifts were within about 5% of those of PySCF with all electrons, though each metal had only two or three gases. No larger cell was tried, and no second code has repeated a film. Against hydroxyls' measured O 1s shifts in eight crystalline hydroxides and oxyhydroxides, r²SCAN's were 14% (0.16 eV) off on average, mostly too small, which passes our bar of 25%. LAK's and HSE06's were 12% off. In amorphous InGaZnO₄, ZnGa₂O₄ and ZnAl₂O₄, seven separations of O 1s from a metal's line, less the same in that metal's own oxide, were 92% (0.23 eV) off in r²SCAN, which misses that bar, though the sources themselves scatter by 0.1 to 0.3 eV. The shifts of metal–metal bonds in GaSe and InSe had the right sign and were 33% too small, but are too few for a test. No shift at a vacancy or a hydride was checked."], "members": [{"member": "cell 1, site 111, Ga 39 (4 O and 1 H)", "note": "Its form leaves a lasting rearrangement of the film. Its form is of a sort that usually isn't the lowest at this charge.", "r²SCAN": -0.23, "LAK": -0.18, "HSE06": -0.24}, {"member": "cell 2, site 166, Ga 46 (4 O and 1 H)", "note": "Its form is of a sort that usually isn't the lowest at this charge.", "r²SCAN": -0.3, "LAK": -0.3, "HSE06": -0.33}, {"member": "cell 4, site 130, Ga 39 (3 O and 1 H)", "note": "Its form is of a sort that usually isn't the lowest at this charge.", "r²SCAN": -0.43, "LAK": -0.43, "HSE06": -0.47}, {"member": "cell 5, site 101, Ga 41 (3 O and 1 H)", "note": "Its form leaves a lasting rearrangement of the film. Its form lies over another that a wider search found at its site. Its form is of a sort that usually isn't the lowest at this charge.", "LAK": 0.2, "HSE06": 0.16}, {"member": "cell 5, site 101, from a later search, Ga 41 (3 O and 1 H)", "note": "Its form leaves a lasting rearrangement of the film. Its form is of a sort that usually isn't the lowest at this charge.", "r²SCAN": 0.12, "HSE06": 0.08}, {"member": "cell 5, site 99, Ga 29 (4 O and 1 H)", "note": "Its form is of a sort that usually isn't the lowest at this charge.", "r²SCAN": -0.17, "LAK": -0.12, "HSE06": -0.2}, {"member": "cell 6, site 78, Ga 31 (3 O and 1 H)", "note": "Its form leaves a lasting rearrangement of the film. Its form is of a sort that usually isn't the lowest at this charge.", "r²SCAN": -0.18, "LAK": -0.16, "HSE06": -0.22}, {"member": "cell 8, site 142, Ga 46 (4 O and 1 H)", "note": "Its form leaves a lasting rearrangement of the film. Its form is of a sort that usually isn't the lowest at this charge.", "LAK": -0.15, "HSE06": -0.23}]}, {"quantity": "the In 3d shift of the most changed metal within 4 Å at charge +1, with the hole, in eV", "methods_and_checks": ["Plane-wave PAW DFT in VASP 6.6.1, with the potentials In_d, Ga_d_GW, Zn, O and H, at 450 eV, in a periodic amorphous cell of about 72 metal atoms, made self-consistent at the one k-point (¼, ¼, ¼). Each run begins with a rough one in PBEsol, which in a charged cell gives a BRMIX warning, as it starts from neutral atoms. Every run is a single point at a structure that r²SCAN relaxed in our DFT code, in a cell that a learned potential had quenched. A defect's structure is a minimum from a search about one site. It needn't be the lowest there, nor its charge the stable one. The cell has one defect for about 100 O, and a uniform background cancels any charge. Its O are matched to the perfect film's by the least movement, which also names any vacant site, and a distance from the defect is from the nearest of that site and its H. r²SCAN and LAK are meta-GGAs, and HSE06 is a screened hybrid. A shift is a core electron's binding energy, as XPS sees it, less its element's mean in the perfect cell. An initial-state shift has no hole, and is that of the depth of r²SCAN's 1s level, for the metals too. A shift with the hole comes from the cost in total energy of taking an electron from one atom's O 1s, In 3d, Ga 2p or Zn 2p shell and out of the cell, while the valence electrons relax, without spin, and the atoms and the other core electrons are held. That cost less the 1s level's depth is set against its mean over eight O, or two atoms of that metal, drawn at random from the perfect cell, and the difference is added to the initial-state shift. A defect's cell is aligned with the perfect one on the levels of the half of the atoms that lie furthest from the defect. The atoms described are any hydroxyl's O, the nearest metal to any H on metal and, where electrons are trapped, the nearby metal or pair of metals whose spheres gain most s electrons in r²SCAN. Beside an H, those must also match the metals that hold the electrons in our DFT code. If that leaves no O or no metal, the most changed one is added, which is that within 4 Å whose 1s level the defect moves most, up or down. In, Ga and Zn count as bonded to O within 2.65, 2.35 and 2.5 Å, and to H within 2.45, 2.2 and 2.25, and H to O within 1.3. An initial-state shift can have the wrong sign beside a defect: in our first 450 or so defects, r²SCAN's hole added 0.4 to 1.0 eV at a hydroxyl, and took 0.3 to 1.0 eV from a metal with trapped electrons, 0.2 ± 0.1 from a hydride's metal and 0.1 ± 0.2 from an O beside a vacancy. Beside a charged defect that was alone, with no free carriers, the shifts would be roughly 0.2 eV higher for each positive charge and lower for each negative one, which can be 100% of them, and that isn't added. The few drawn atoms leave the zero of the shifts with a hole unsure by about 0.04 eV, or 8% of a shift of 0.5 eV. In five defects' cells, a cutoff of 600 eV or four k-points moved r²SCAN's shifts by at most 0.01 eV, or 2% of their mean size. Between gases, such shifts were within about 5% of those of PySCF with all electrons, though each metal had only two or three gases. No larger cell was tried, and no second code has repeated a film. Against hydroxyls' measured O 1s shifts in eight crystalline hydroxides and oxyhydroxides, r²SCAN's were 14% (0.16 eV) off on average, mostly too small, which passes our bar of 25%. LAK's and HSE06's were 12% off. In amorphous InGaZnO₄, ZnGa₂O₄ and ZnAl₂O₄, seven separations of O 1s from a metal's line, less the same in that metal's own oxide, were 92% (0.23 eV) off in r²SCAN, which misses that bar, though the sources themselves scatter by 0.1 to 0.3 eV. The shifts of metal–metal bonds in GaSe and InSe had the right sign and were 33% too small, but are too few for a test. No shift at a vacancy or a hydride was checked."], "members": [{"member": "cell 1, site 158, In 11 (6 O)", "LAK": 0.16, "HSE06": 0.13}, {"member": "cell 2, site 81, In 15 (5 O)", "r²SCAN": 0.13, "LAK": 0.11}, {"member": "cell 3, site 129, In 10 (5 O)", "note": "Its form leaves a lasting rearrangement of the film.", "r²SCAN": 0.23, "LAK": 0.21, "HSE06": 0.25}, {"member": "cell 3, site 84, In 2 (5 O)", "note": "Its form leaves a lasting rearrangement of the film.", "r²SCAN": 0.05, "LAK": 0.03, "HSE06": 0.04}, {"member": "cell 4, site 130, from a later search, In 15 (5 O)", "r²SCAN": 0.49, "LAK": 0.48, "HSE06": 0.52}, {"member": "cell 4, site 141, In 11 (5 O)", "r²SCAN": 0.7, "LAK": 0.71, "HSE06": 0.77}, {"member": "cell 5, site 152, In 5 (6 O)", "note": "Its form leaves a lasting rearrangement of the film.", "r²SCAN": 0.05, "LAK": 0.09, "HSE06": 0.04}, {"member": "cell 5, site 99, In 5 (6 O)", "r²SCAN": -0.07, "LAK": -0.04, "HSE06": -0.07}, {"member": "cell 6, site 106, In 9 (6 O)", "note": "Its form leaves a lasting rearrangement of the film. Its form lies over another that a wider search found at its site.", "r²SCAN": -0.28, "LAK": -0.3, "HSE06": -0.3}, {"member": "cell 6, site 164, In 17 (5 O)", "r²SCAN": 0.63, "LAK": 0.61, "HSE06": 0.67}, {"member": "cell 7, site 152, In 10 (5 O)", "r²SCAN": 0.26, "LAK": 0.25, "HSE06": 0.29}, {"member": "cell 8, site 127, In 10 (5 O)", "note": "Its form leaves a lasting rearrangement of the film.", "r²SCAN": 0.68, "LAK": 0.72, "HSE06": 0.73}]}, {"quantity": "the Zn 2p shift of the nearest metal to an H on metal at charge −1, with the hole, in eV", "methods_and_checks": ["Plane-wave PAW DFT in VASP 6.6.1, with the potentials In_d, Ga_d_GW, Zn, O and H, at 450 eV, in a periodic amorphous cell of about 72 metal atoms, made self-consistent at the one k-point (¼, ¼, ¼). Each run begins with a rough one in PBEsol, which in a charged cell gives a BRMIX warning, as it starts from neutral atoms. Every run is a single point at a structure that r²SCAN relaxed in our DFT code, in a cell that a learned potential had quenched. A defect's structure is a minimum from a search about one site. It needn't be the lowest there, nor its charge the stable one. The cell has one defect for about 100 O, and a uniform background cancels any charge. Its O are matched to the perfect film's by the least movement, which also names any vacant site, and a distance from the defect is from the nearest of that site and its H. r²SCAN and LAK are meta-GGAs, and HSE06 is a screened hybrid. A shift is a core electron's binding energy, as XPS sees it, less its element's mean in the perfect cell. An initial-state shift has no hole, and is that of the depth of r²SCAN's 1s level, for the metals too. A shift with the hole comes from the cost in total energy of taking an electron from one atom's O 1s, In 3d, Ga 2p or Zn 2p shell and out of the cell, while the valence electrons relax, without spin, and the atoms and the other core electrons are held. That cost less the 1s level's depth is set against its mean over eight O, or two atoms of that metal, drawn at random from the perfect cell, and the difference is added to the initial-state shift. A defect's cell is aligned with the perfect one on the levels of the half of the atoms that lie furthest from the defect. The atoms described are any hydroxyl's O, the nearest metal to any H on metal and, where electrons are trapped, the nearby metal or pair of metals whose spheres gain most s electrons in r²SCAN. Beside an H, those must also match the metals that hold the electrons in our DFT code. If that leaves no O or no metal, the most changed one is added, which is that within 4 Å whose 1s level the defect moves most, up or down. In, Ga and Zn count as bonded to O within 2.65, 2.35 and 2.5 Å, and to H within 2.45, 2.2 and 2.25, and H to O within 1.3. An initial-state shift can have the wrong sign beside a defect: in our first 450 or so defects, r²SCAN's hole added 0.4 to 1.0 eV at a hydroxyl, and took 0.3 to 1.0 eV from a metal with trapped electrons, 0.2 ± 0.1 from a hydride's metal and 0.1 ± 0.2 from an O beside a vacancy. Beside a charged defect that was alone, with no free carriers, the shifts would be roughly 0.2 eV higher for each positive charge and lower for each negative one, which can be 100% of them, and that isn't added. The few drawn atoms leave the zero of the shifts with a hole unsure by about 0.04 eV, or 8% of a shift of 0.5 eV. In five defects' cells, a cutoff of 600 eV or four k-points moved r²SCAN's shifts by at most 0.01 eV, or 2% of their mean size. Between gases, such shifts were within about 5% of those of PySCF with all electrons, though each metal had only two or three gases. No larger cell was tried, and no second code has repeated a film. Against hydroxyls' measured O 1s shifts in eight crystalline hydroxides and oxyhydroxides, r²SCAN's were 14% (0.16 eV) off on average, mostly too small, which passes our bar of 25%. LAK's and HSE06's were 12% off. In amorphous InGaZnO₄, ZnGa₂O₄ and ZnAl₂O₄, seven separations of O 1s from a metal's line, less the same in that metal's own oxide, were 92% (0.23 eV) off in r²SCAN, which misses that bar, though the sources themselves scatter by 0.1 to 0.3 eV. The shifts of metal–metal bonds in GaSe and InSe had the right sign and were 33% too small, but are too few for a test. No shift at a vacancy or a hydride was checked."], "members": [{"member": "cell 1, site 158, Zn 61 (4 O and 1 H)", "note": "Its form is of a sort that usually isn't the lowest at this charge.", "r²SCAN": 0.12, "LAK": 0.11, "HSE06": 0.12}, {"member": "cell 2, site 116, Zn 64 (3 O and 1 H)", "note": "Its form is of a sort that usually isn't the lowest at this charge.", "r²SCAN": -0.33, "HSE06": -0.38}, {"note": "Its form is of a sort that usually isn't the lowest at this charge.", "r²SCAN": -0.5, "LAK": -0.51, "HSE06": -0.56}, {"member": "cell 2, site 81, Zn 62 (3 O and 1 H)", "note": "Its form is of a sort that usually isn't the lowest at this charge.", "r²SCAN": -0.17, "LAK": -0.21}, {"member": "cell 3, site 116, Zn 55 (3 O and 1 H)", "note": "Its form is of a sort that usually isn't the lowest at this charge.", "r²SCAN": -0.28, "LAK": -0.33, "HSE06": -0.32}, {"member": "cell 3, site 129, Zn 58 (4 O and 1 H)", "note": "Its form is of a sort that usually isn't the lowest at this charge.", "r²SCAN": 0.09, "LAK": 0.13, "HSE06": 0.05}, {"member": "cell 3, site 93, Zn 62 (4 O and 1 H)", "note": "Its form is of a sort that usually isn't the lowest at this charge.", "r²SCAN": -0.04, "LAK": -0.07, "HSE06": -0.09}, {"member": "cell 4, site 114, Zn 57 (4 O and 1 H)", "note": "Its form is of a sort that usually isn't the lowest at this charge.", "r²SCAN": -0.26, "LAK": -0.27, "HSE06": -0.31}, {"member": "cell 4, site 141, Zn 48 (3 O and 1 H)", "note": "Its form leaves a lasting rearrangement of the film. Its form is of a sort that usually isn't the lowest at this charge.", "LAK": 0.09, "HSE06": 0.12}, {"member": "cell 5, site 166, Zn 69 (3 O and 1 H)", "note": "Its form is of a sort that usually isn't the lowest at this charge.", "r²SCAN": 0.09, "LAK": 0.06, "HSE06": 0.07}, {"member": "cell 6, site 156, Zn 61 (4 O and 1 H)", "note": "Its form is of a sort that usually isn't the lowest at this charge.", "r²SCAN": 0.53, "LAK": 0.56, "HSE06": 0.51}, {"member": "cell 6, site 164, Zn 56 (4 O and 1 H)", "note": "Its form is of a sort that usually isn't the lowest at this charge.", "r²SCAN": 0.06, "LAK": 0.06, "HSE06": 0.04}, {"member": "cell 7, site 136, Zn 54 (3 O and 1 H)", "note": "Its form is of a sort that usually isn't the lowest at this charge.", "r²SCAN": -0.21, "LAK": -0.25, "HSE06": -0.24}, {"note": "Its form is of a sort that usually isn't the lowest at this charge.", "r²SCAN": -0.36, "LAK": -0.41, "HSE06": -0.42}, {"member": "cell 7, site 152, Zn 66 (3 O and 1 H)", "note": "Its form is of a sort that usually isn't the lowest at this charge.", "LAK": 0.17, "HSE06": 0.16}]}, {"quantity": "the Ga 2p shift of a metal with a share of the trapped electrons at charge −1 (with two electrons trapped on metals), with the hole, in eV", "methods_and_checks": ["Plane-wave PAW DFT in VASP 6.6.1, with the potentials In_d, Ga_d_GW, Zn, O and H, at 450 eV, in a periodic amorphous cell of about 72 metal atoms, made self-consistent at the one k-point (¼, ¼, ¼). Each run begins with a rough one in PBEsol, which in a charged cell gives a BRMIX warning, as it starts from neutral atoms. Every run is a single point at a structure that r²SCAN relaxed in our DFT code, in a cell that a learned potential had quenched. A defect's structure is a minimum from a search about one site. It needn't be the lowest there, nor its charge the stable one. The cell has one defect for about 100 O, and a uniform background cancels any charge. Its O are matched to the perfect film's by the least movement, which also names any vacant site, and a distance from the defect is from the nearest of that site and its H. r²SCAN and LAK are meta-GGAs, and HSE06 is a screened hybrid. A shift is a core electron's binding energy, as XPS sees it, less its element's mean in the perfect cell. An initial-state shift has no hole, and is that of the depth of r²SCAN's 1s level, for the metals too. A shift with the hole comes from the cost in total energy of taking an electron from one atom's O 1s, In 3d, Ga 2p or Zn 2p shell and out of the cell, while the valence electrons relax, without spin, and the atoms and the other core electrons are held. That cost less the 1s level's depth is set against its mean over eight O, or two atoms of that metal, drawn at random from the perfect cell, and the difference is added to the initial-state shift. A defect's cell is aligned with the perfect one on the levels of the half of the atoms that lie furthest from the defect. The atoms described are any hydroxyl's O, the nearest metal to any H on metal and, where electrons are trapped, the nearby metal or pair of metals whose spheres gain most s electrons in r²SCAN. Beside an H, those must also match the metals that hold the electrons in our DFT code. If that leaves no O or no metal, the most changed one is added, which is that within 4 Å whose 1s level the defect moves most, up or down. In, Ga and Zn count as bonded to O within 2.65, 2.35 and 2.5 Å, and to H within 2.45, 2.2 and 2.25, and H to O within 1.3. An initial-state shift can have the wrong sign beside a defect: in our first 450 or so defects, r²SCAN's hole added 0.4 to 1.0 eV at a hydroxyl, and took 0.3 to 1.0 eV from a metal with trapped electrons, 0.2 ± 0.1 from a hydride's metal and 0.1 ± 0.2 from an O beside a vacancy. Beside a charged defect that was alone, with no free carriers, the shifts would be roughly 0.2 eV higher for each positive charge and lower for each negative one, which can be 100% of them, and that isn't added. The few drawn atoms leave the zero of the shifts with a hole unsure by about 0.04 eV, or 8% of a shift of 0.5 eV. In five defects' cells, a cutoff of 600 eV or four k-points moved r²SCAN's shifts by at most 0.01 eV, or 2% of their mean size. Between gases, such shifts were within about 5% of those of PySCF with all electrons, though each metal had only two or three gases. No larger cell was tried, and no second code has repeated a film. Against hydroxyls' measured O 1s shifts in eight crystalline hydroxides and oxyhydroxides, r²SCAN's were 14% (0.16 eV) off on average, mostly too small, which passes our bar of 25%. LAK's and HSE06's were 12% off. In amorphous InGaZnO₄, ZnGa₂O₄ and ZnAl₂O₄, seven separations of O 1s from a metal's line, less the same in that metal's own oxide, were 92% (0.23 eV) off in r²SCAN, which misses that bar, though the sources themselves scatter by 0.1 to 0.3 eV. The shifts of metal–metal bonds in GaSe and InSe had the right sign and were 33% too small, but are too few for a test. No shift at a vacancy or a hydride was checked."], "members": [{"note": "Its form is shallow in r²SCAN, and may ionise in a larger cell. Its form is of a sort that in HSE06 is almost never as stable as charge +1, except in Ga-rich films with no In.", "r²SCAN": -0.74, "LAK": -0.8, "HSE06": -0.83}, {"member": "cell 2, site 166, Ga 32 (2 O)", "note": "Its form leaves a lasting rearrangement of the film. Its form is of a sort that in HSE06 is almost never as stable as charge +1, except in Ga-rich films with no In.", "r²SCAN": 0.04, "LAK": 0.01, "HSE06": 0.05}, {"member": "cell 2, site 166, Ga 38 (3 O)", "note": "Its form leaves a lasting rearrangement of the film. Its form is of a sort that in HSE06 is almost never as stable as charge +1, except in Ga-rich films with no In.", "r²SCAN": -0.23, "LAK": -0.29, "HSE06": -0.26}, {"member": "cell 5, site 101, Ga 41 (2 O)", "note": "Its form leaves a lasting rearrangement of the film. Its form lies over another that a wider search found at its site. Its form is of a sort that in HSE06 is almost never as stable as charge +1, except in Ga-rich films with no In.", "r²SCAN": 0.31, "LAK": 0.34, "HSE06": 0.33}, {"member": "cell 6, site 156, Ga 28 (3 O)", "note": "Its form is of a sort that in HSE06 is almost never as stable as charge +1, except in Ga-rich films with no In.", "r²SCAN": -0.29, "LAK": -0.33, "HSE06": -0.32}, {"member": "cell 6, site 164, Ga 44 (3 O)", "note": "Its form leaves a lasting rearrangement of the film. Its form is of a sort that in HSE06 is almost never as stable as charge +1, except in Ga-rich films with no In.", "r²SCAN": -0.3, "LAK": -0.31, "HSE06": -0.34}, {"member": "cell 7, site 152, Ga 41 (3 O)", "note": "Its form is of a sort that in HSE06 is almost never as stable as charge +1, except in Ga-rich films with no In.", "r²SCAN": -0.74, "LAK": -0.76, "HSE06": -0.81}], "agreement": {"margin": 0.05, "all methods": {"on_each_member's_sign": {"agree": 6, "disagree": 0, "too_close_to_tell": 1}, "on_each_pair's_order": {"agree": 17, "disagree": 0, "too_close_to_tell": 4}}, "LAK against r²SCAN": {"on_each_member's_sign": {"agree": 6, "disagree": 0, "too_close_to_tell": 1}, "on_each_pair's_order": {"agree": 17, "disagree": 0, "too_close_to_tell": 4}, "mean_difference": -0.0271, "mean_absolute_difference_as_percent_of_the_mean_size": 9.4, "mean_absolute_difference_in_changes_between_members_as_percent_of_their_mean_size": 8.2}, "HSE06 against r²SCAN": {"on_each_member's_sign": {"agree": 6, "disagree": 0, "too_close_to_tell": 1}, "on_each_pair's_order": {"agree": 19, "disagree": 0, "too_close_to_tell": 2}, "mean_difference": -0.0329, "mean_absolute_difference_as_percent_of_the_mean_size": 10.9, "mean_absolute_difference_in_changes_between_members_as_percent_of_their_mean_size": 10.5}}}, {"quantity": "the Zn 2p shift of a metal with a share of the trapped electrons at charge −1 (with two electrons trapped on metals), with the hole, in eV", "methods_and_checks": ["Plane-wave PAW DFT in VASP 6.6.1, with the potentials In_d, Ga_d_GW, Zn, O and H, at 450 eV, in a periodic amorphous cell of about 72 metal atoms, made self-consistent at the one k-point (¼, ¼, ¼). Each run begins with a rough one in PBEsol, which in a charged cell gives a BRMIX warning, as it starts from neutral atoms. Every run is a single point at a structure that r²SCAN relaxed in our DFT code, in a cell that a learned potential had quenched. A defect's structure is a minimum from a search about one site. It needn't be the lowest there, nor its charge the stable one. The cell has one defect for about 100 O, and a uniform background cancels any charge. Its O are matched to the perfect film's by the least movement, which also names any vacant site, and a distance from the defect is from the nearest of that site and its H. r²SCAN and LAK are meta-GGAs, and HSE06 is a screened hybrid. A shift is a core electron's binding energy, as XPS sees it, less its element's mean in the perfect cell. An initial-state shift has no hole, and is that of the depth of r²SCAN's 1s level, for the metals too. A shift with the hole comes from the cost in total energy of taking an electron from one atom's O 1s, In 3d, Ga 2p or Zn 2p shell and out of the cell, while the valence electrons relax, without spin, and the atoms and the other core electrons are held. That cost less the 1s level's depth is set against its mean over eight O, or two atoms of that metal, drawn at random from the perfect cell, and the difference is added to the initial-state shift. A defect's cell is aligned with the perfect one on the levels of the half of the atoms that lie furthest from the defect. The atoms described are any hydroxyl's O, the nearest metal to any H on metal and, where electrons are trapped, the nearby metal or pair of metals whose spheres gain most s electrons in r²SCAN. Beside an H, those must also match the metals that hold the electrons in our DFT code. If that leaves no O or no metal, the most changed one is added, which is that within 4 Å whose 1s level the defect moves most, up or down. In, Ga and Zn count as bonded to O within 2.65, 2.35 and 2.5 Å, and to H within 2.45, 2.2 and 2.25, and H to O within 1.3. An initial-state shift can have the wrong sign beside a defect: in our first 450 or so defects, r²SCAN's hole added 0.4 to 1.0 eV at a hydroxyl, and took 0.3 to 1.0 eV from a metal with trapped electrons, 0.2 ± 0.1 from a hydride's metal and 0.1 ± 0.2 from an O beside a vacancy. Beside a charged defect that was alone, with no free carriers, the shifts would be roughly 0.2 eV higher for each positive charge and lower for each negative one, which can be 100% of them, and that isn't added. The few drawn atoms leave the zero of the shifts with a hole unsure by about 0.04 eV, or 8% of a shift of 0.5 eV. In five defects' cells, a cutoff of 600 eV or four k-points moved r²SCAN's shifts by at most 0.01 eV, or 2% of their mean size. Between gases, such shifts were within about 5% of those of PySCF with all electrons, though each metal had only two or three gases. No larger cell was tried, and no second code has repeated a film. Against hydroxyls' measured O 1s shifts in eight crystalline hydroxides and oxyhydroxides, r²SCAN's were 14% (0.16 eV) off on average, mostly too small, which passes our bar of 25%. LAK's and HSE06's were 12% off. In amorphous InGaZnO₄, ZnGa₂O₄ and ZnAl₂O₄, seven separations of O 1s from a metal's line, less the same in that metal's own oxide, were 92% (0.23 eV) off in r²SCAN, which misses that bar, though the sources themselves scatter by 0.1 to 0.3 eV. The shifts of metal–metal bonds in GaSe and InSe had the right sign and were 33% too small, but are too few for a test. No shift at a vacancy or a hydride was checked."], "members": [{"note": "Its form is shallow in r²SCAN, and may ionise in a larger cell. Its form is of a sort that in HSE06 is almost never as stable as charge +1, except in Ga-rich films with no In.", "r²SCAN": -0.25, "LAK": -0.31, "HSE06": -0.36}, {"member": "cell 2, site 81, Zn 60 (3 O)", "note": "Its form is shallow in r²SCAN, and may ionise in a larger cell. Its form is of a sort that in HSE06 is almost never as stable as charge +1, except in Ga-rich films with no In.", "r²SCAN": -0.59, "HSE06": -0.72}, {"member": "cell 3, site 129, Zn 57 (3 O)", "note": "Its form is shallow in r²SCAN, and may ionise in a larger cell. Its form leaves a lasting rearrangement of the film. Its form is of a sort that in HSE06 is almost never as stable as charge +1, except in Ga-rich films with no In.", "r²SCAN": -0.05, "LAK": -0.07, "HSE06": -0.17}, {"member": "cell 3, site 129, Zn 63 (3 O)", "note": "Its form is shallow in r²SCAN, and may ionise in a larger cell. Its form leaves a lasting rearrangement of the film. Its form is of a sort that in HSE06 is almost never as stable as charge +1, except in Ga-rich films with no In.", "r²SCAN": -0.2, "LAK": -0.22, "HSE06": -0.3}, {"member": "cell 3, site 93, Zn 62 (3 O)", "note": "Its form is shallow in r²SCAN, and may ionise in a larger cell. Its form leaves a lasting rearrangement of the film. Its form is of a sort that in HSE06 is almost never as stable as charge +1, except in Ga-rich films with no In.", "r²SCAN": -0.15, "LAK": -0.2, "HSE06": -0.23}, {"member": "cell 4, site 114, Zn 66 (3 O)", "note": "Its form leaves a lasting rearrangement of the film. Its form is of a sort that in HSE06 is almost never as stable as charge +1, except in Ga-rich films with no In.", "LAK": -0.23, "HSE06": -0.28}, {"member": "cell 7, site 120, Zn 60 (3 O)", "note": "Its form is shallow in r²SCAN, and may ionise in a larger cell. Its form is of a sort that in HSE06 is almost never as stable as charge +1, except in Ga-rich films with no In.", "LAK": -0.47, "HSE06": -0.47}, {"member": "cell 7, site 152, Zn 56 (3 O)", "note": "Its form is of a sort that in HSE06 is almost never as stable as charge +1, except in Ga-rich films with no In.", "r²SCAN": 0.01, "LAK": -0.03, "HSE06": -0.1}]}]}